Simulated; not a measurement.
{"series": "On fluorides and fluorinated surfaces, a metal atom takes as many H as its valence", "what_changes": "the surface", "about": "These values are gathered from the members' own records, and the series may have further members that aren't given here. A pair of members is compared in the methods that have both. The methods disagree on it if two put it in opposite orders, each by more than any stated margin, and it's otherwise too close to tell if one is within that margin. Signs are counted likewise. A percentage is null where the mean size is within the margin. Agreement between methods doesn't show that they're right.", "quantities": [{"quantity": "the energy to take up the last ligand from its acid, in eV", "methods_and_checks": ["A model of a step in thermal atomic layer etching. Materials and reagents are varied systematically, so this pair needn't be a known or workable etch. Each value is the energy of its equation's right side less the left, so a large positive one is a very unfavourable step. What isn't in square brackets is a gas. Each gas is the one written molecule, though some would condense or form dimers, as those of Al and Ga do strongly. Plane-wave PAW DFT, with no zero-point terms. Learned potentials proposed the structures, r²SCAN+rVV10 converged them, and any other method is a single point on those. RPBE has no dispersion term, so can put a state that dispersion binds, as it does a large adsorbed molecule, far too high. This sort missed our check against the temperatures at which chlorosilanes and TiCl₄ begin to etch fluoride powders, which tests only an order. Over 17 cases, the energy of an atom's whole removal from one flat face in r²SCAN+rVV10 put 28 of 38 like pairs (74%) in the measured order, where the mark was 75% and chance gives 50%. Those cases rest on seven slabs, and no other ligand or sort of surface was tested. With two or more ligands on the atom, one search alone can miss a far lower form. "], "members": [{"member": "BaF₂(111)", "note": "[Ba with 1 H] + H₂ → [Ba with 2 H] + HF. With 2 H, a form with a ligand on a neighbouring atom may lie lower.", "r²SCAN+rVV10": 2.52, "HSE06-D3(BJ)": 2.3, "rev-vdW-DF2": 2.46, "RPBE": 2.32, "ωB97M-V": 2.4}, {"member": "CaF₂(111)", "note": "[Ca with 1 H] + H₂ → [Ca with 2 H] + HF. With 2 H, a form with a ligand on a neighbouring atom may lie lower.", "r²SCAN+rVV10": 2.55, "HSE06-D3(BJ)": 2.33, "rev-vdW-DF2": 2.47, "RPBE": 2.31, "ωB97M-V": 2.43}, {"member": "CdF₂(111)", "note": "One of its states wasn't found as a sound minimum, though it may have one."}, {"member": "GaF₃(01-12) at its fivefold site", "note": "[Ga with 2 H] + H₂ → [Ga with 3 H] + HF. By a learned potential, the surface with 3 H on its Ga atom and 3 F fewer is metastable by about 3.1 eV.", "r²SCAN+rVV10": 1.4, "HSE06-D3(BJ)": 1.12, "rev-vdW-DF2": 1.13, "RPBE": 0.83, "ωB97M-V": 1.34}, {"member": "HfF₄(-111)", "note": "[Hf with 3 H] + H₂ → [Hf with 4 H] + HF. With 3 H, a form with a ligand on a neighbouring atom may lie lower. With 3 H, 1 H lies under the surface, and no way there was calculated. So that state's energy isn't that of binding on top. With 4 H, a form with a ligand on a neighbouring atom may lie lower. With 4 H, 2 H lie under the surface, and no way there was calculated. So that state's energy isn't that of binding on top. This slab ends otherwise than ZrF₄'s of the same face, with two terminal F on the site for one, so their difference isn't the element's.", "r²SCAN+rVV10": 2.09, "HSE06-D3(BJ)": 1.79, "rev-vdW-DF2": 1.91, "RPBE": 1.64, "ωB97M-V": 1.99}, {"member": "HfF₄(100)", "note": "[Hf with 3 H] + H₂ → [Hf with 4 H] + HF. With 3 H, a form with a ligand on a neighbouring atom may lie lower. With 3 H, 2 H lie under the surface, and no way there was calculated. So that state's energy isn't that of binding on top. With 4 H, a form with a ligand on a neighbouring atom may lie lower. With 4 H, 3 H lie under the surface, and no way there was calculated. So that state's energy isn't that of binding on top.", "r²SCAN+rVV10": 2.13, "HSE06-D3(BJ)": 1.9, "rev-vdW-DF2": 2.0, "RPBE": 1.88, "ωB97M-V": 2.09}, {"member": "HfF₄(100) with one added HfF₄ unit", "note": "[Hf with 3 H] + H₂ → [Hf with 4 H] + HF. It starts from a rebuilt surface, 0.09 eV below the prepared one in r²SCAN+rVV10, in which the Hf atom has 6 F as neighbours. HSE06-D3(BJ), rev-vdW-DF2 and above all RPBE put the prepared surface below the rebuilt one, which shifts their values wherever only one side is rebuilt. With 3 H, a form with a ligand on a neighbouring atom may lie lower. With 3 H, 1 H lies under the surface, and no way there was calculated. So that state's energy isn't that of binding on top. With 3 H, the Hf atom has moved 2.8 Å from its place in the rebuilt surface. With 4 H, a form with a ligand on a neighbouring atom may lie lower. With 4 H, 1 H lies under the surface, and no way there was calculated. So that state's energy isn't that of binding on top. With 4 H, the Hf atom has moved 2.8 Å from its place in the rebuilt surface.", "r²SCAN+rVV10": 1.94, "HSE06-D3(BJ)": 1.63, "rev-vdW-DF2": 1.76, "RPBE": 1.48, "ωB97M-V": 1.84}, {"member": "InF₃(01-12)", "note": "[In with 2 H] + H₂ → [In with 3 H] + HF. With 2 H, a ligand is mainly bonded to a neighbouring In atom. With 3 H, a ligand is mainly bonded to a neighbouring In atom. By a learned potential, the surface with 3 H on its In atom and 3 F fewer is metastable by about 1.8 eV.", "r²SCAN+rVV10": 1.17, "HSE06-D3(BJ)": 0.9, "rev-vdW-DF2": 0.93, "RPBE": 0.73, "ωB97M-V": 1.11}, {"member": "LaF₃(0001)", "note": "[La with 2 H] + H₂ → [La with 3 H] + HF. With 2 H, a form with a ligand on a neighbouring atom may lie lower. With 3 H, a form with a ligand on a neighbouring atom may lie lower. With 3 H, 1 H lies under the surface, and no way there was calculated. So that state's energy isn't that of binding on top.", "r²SCAN+rVV10": 2.42, "HSE06-D3(BJ)": 2.11, "rev-vdW-DF2": 2.27, "RPBE": 1.99, "ωB97M-V": 2.34}, {"member": "LiF(100)", "note": "[surface] + H₂ → [Li with 1 H] + HF.", "r²SCAN+rVV10": 2.66, "HSE06-D3(BJ)": 2.43, "rev-vdW-DF2": 2.56, "RPBE": 2.38, "ωB97M-V": 2.52}, {"member": "MgF₂(110)", "note": "[Mg with 1 H] + H₂ → [Mg with 2 H] + HF. By a learned potential, the surface with 2 H on its Mg atom and 2 F fewer is metastable by about 0.3 eV.", "r²SCAN+rVV10": 2.63, "HSE06-D3(BJ)": 2.38, "rev-vdW-DF2": 2.48, "RPBE": 2.23, "ωB97M-V": 2.51}, {"member": "NiF₂(110)", "note": "[Ni with 1 H] + H₂ → [Ni with 2 H] + HF. With 1 H, 1 H lies under the surface, and no way there was calculated. So that state's energy isn't that of binding on top. With 2 H, 1 H lies under the surface, and no way there was calculated. So that state's energy isn't that of binding on top. HSE06-D3(BJ) and rev-vdW-DF2 are less sure here.", "r²SCAN+rVV10": 1.36, "HSE06-D3(BJ)": 1.1, "rev-vdW-DF2": 0.81, "RPBE": 0.5, "ωB97M-V": 1.34}, {"member": "SnF₄(001)", "note": "[Sn with 3 H] + H₂ → [Sn with 4 H] + HF. With 3 H, 1 H lies under the surface, and no way there was calculated. So that state's energy isn't that of binding on top. With 4 H, 1 H lies under the surface, and no way there was calculated. So that state's energy isn't that of binding on top. By a learned potential, the surface with 4 H on its Sn atom and 4 F fewer is metastable by about 2.7 eV.", "r²SCAN+rVV10": 1.28, "HSE06-D3(BJ)": 1.04, "rev-vdW-DF2": 0.97, "RPBE": 0.72, "ωB97M-V": 1.24}, {"member": "SrF₂(111)", "note": "[Sr with 1 H] + H₂ → [Sr with 2 H] + HF.", "r²SCAN+rVV10": 2.53, "HSE06-D3(BJ)": 2.32, "rev-vdW-DF2": 2.46, "RPBE": 2.31, "ωB97M-V": 2.4}, {"member": "YF₃(010)", "note": "[Y with 2 H] + H₂ → [Y with 3 H] + HF. With 2 H, a form with a ligand on a neighbouring atom may lie lower. With 2 H, 2 H lie under the surface, and no way there was calculated. So that state's energy isn't that of binding on top. With 3 H, a form with a ligand on a neighbouring atom may lie lower. With 3 H, 2 H lie under the surface, and no way there was calculated. So that state's energy isn't that of binding on top.", "r²SCAN+rVV10": 2.46, "HSE06-D3(BJ)": 2.22, "rev-vdW-DF2": 2.36, "RPBE": 2.16, "ωB97M-V": 2.36}, {"member": "ZnF₂(110)", "note": "[Zn with 1 H] + H₂ → [Zn with 2 H] + HF. With 1 H, 1 H lies under the surface, and no way there was calculated. So that state's energy isn't that of binding on top. With 2 H, 1 H lies under the surface, and no way there was calculated. So that state's energy isn't that of binding on top. By a learned potential, the surface with 2 H on its Zn atom and 2 F fewer is metastable by about 2.4 eV.", "r²SCAN+rVV10": 1.51, "HSE06-D3(BJ)": 1.24, "rev-vdW-DF2": 1.24, "RPBE": 0.94, "ωB97M-V": 1.41}, {"member": "amorphous AlF₃", "note": "[Al with 2 H] + H₂ → [Al with 3 H] + HF. Its own record lists a doubt.", "r²SCAN+rVV10": 2.35, "HSE06-D3(BJ)": 2.09, "rev-vdW-DF2": 2.14, "RPBE": 1.87, "ωB97M-V": 2.26}, {"member": "amorphous AlOF", "note": "No reliable value was found."}, {"member": "amorphous Al₂O₃ with 7.2 F per nm²", "note": "[Al with 2 H] + H₂ → [Al with 3 H] + HF. With 2 H, the Al atom has moved 2.7 Å from its site. With 3 H, the Al atom has moved 2.8 Å from its site. By a learned potential, the surface with 3 H on its Al atom and 3 F fewer is metastable by about 0.4 eV. The whole face can rebuild to a lower form. Its own record lists a doubt.", "r²SCAN+rVV10": 2.26, "HSE06-D3(BJ)": 2.02, "rev-vdW-DF2": 2.09, "RPBE": 1.87, "ωB97M-V": 2.19}, {"member": "amorphous HfF₄", "note": "[Hf with 3 H] + H₂ → [Hf with 4 H] + HF. With 3 H, a form with a ligand on a neighbouring atom may lie lower. With 3 H, 2 H lie under the surface, and no way there was calculated. So that state's energy isn't that of binding on top. With 3 H, 1 of the surface's own F has gone to a new site, and that state's energy includes this, on which the methods can differ much. With 4 H, a form with a ligand on a neighbouring atom may lie lower. With 4 H, 2 H lie under the surface, and no way there was calculated. So that state's energy isn't that of binding on top. With 4 H, 1 of the surface's own F has gone to a new site, and that state's energy includes this, on which the methods can differ much. Its own record lists a doubt.", "r²SCAN+rVV10": 1.9, "HSE06-D3(BJ)": 1.59, "rev-vdW-DF2": 1.72, "RPBE": 1.43, "ωB97M-V": 1.83}, {"member": "amorphous HfOF₂", "note": "[Hf with 3 H] + H₂ → [Hf with 4 H] + HF. It starts from a rebuilt surface, 0.24 eV below the prepared one in r²SCAN+rVV10, in which the Hf atom has moved 2.1 Å and has 6 F and 1 O as neighbours. With 3 H, a form with a ligand on a neighbouring atom may lie lower. With 4 H, a form with a ligand on a neighbouring atom may lie lower. Its own record lists a doubt.", "r²SCAN+rVV10": 2.04, "HSE06-D3(BJ)": 1.76, "rev-vdW-DF2": 1.91, "RPBE": 1.69, "ωB97M-V": 1.94}, {"member": "amorphous HfO₂ with 6.7 F per nm²", "note": "[Hf with 3 H] + H₂ → [Hf with 4 H] + HF. It starts from a rebuilt surface, 0.21 eV below the prepared one in r²SCAN+rVV10, in which the Hf atom has 5 F and 1 O as neighbours. An O and an F beside that atom have traded sites. With 3 H, a form with a ligand on a neighbouring atom may lie lower. With 4 H, a form with a ligand on a neighbouring atom may lie lower. With 4 H, 1 H lies under the surface, and no way there was calculated. So that state's energy isn't that of binding on top. The whole face can rebuild to a lower form. Its own record lists a doubt.", "r²SCAN+rVV10": 2.16, "HSE06-D3(BJ)": 1.88, "rev-vdW-DF2": 2.04, "RPBE": 1.88, "ωB97M-V": 2.06}, {"member": "amorphous ZrF₄", "note": "[Zr with 3 H] + H₂ → [Zr with 4 H] + HF. With 3 H, a form with a ligand on a neighbouring atom may lie lower. With 3 H, 1 H lies under the surface, and no way there was calculated. So that state's energy isn't that of binding on top. With 4 H, a form with a ligand on a neighbouring atom may lie lower. With 4 H, 2 H lie under the surface, and no way there was calculated. So that state's energy isn't that of binding on top. Its own record lists a doubt.", "r²SCAN+rVV10": 2.11, "HSE06-D3(BJ)": 1.93, "rev-vdW-DF2": 2.02, "RPBE": 2.01, "ωB97M-V": 2.06}, {"member": "fluorinated anatase TiO₂(101), with 10.3 F per nm²", "note": "One of its states wasn't found as a sound minimum, though it may have one."}, {"member": "fluorinated bixbyite In₂O₃(111), with 3.4 F per nm²", "note": "[In with 2 H] + H₂ → [In with 3 H] + HF. By a learned potential, the surface with 3 H on its In atom and 3 F fewer is metastable by about 2.7 eV.", "r²SCAN+rVV10": 1.65, "HSE06-D3(BJ)": 1.35, "rev-vdW-DF2": 1.45, "RPBE": 1.26, "ωB97M-V": 1.58}, {"member": "fluorinated bixbyite Y₂O₃(111), with 3.1 F per nm²", "note": "[Y with 2 H] + H₂ → [Y with 3 H] + HF. With 2 H, a form with a ligand on a neighbouring atom may lie lower. With 3 H, a form with a ligand on a neighbouring atom may lie lower.", "r²SCAN+rVV10": 2.48, "HSE06-D3(BJ)": 2.24, "rev-vdW-DF2": 2.37, "RPBE": 2.18, "ωB97M-V": 2.38}, {"member": "fluorinated monoclinic HfO₂(-111), with 18.3 F per nm²", "note": "[Hf with 3 H] + H₂ → [Hf with 4 H] + HF. It starts from a rebuilt surface, 1.19 eV below the prepared one in r²SCAN+rVV10, in which the Hf atom has already come out onto the surface, 6.3 Å from its site, and has 6 F as neighbours. An O and an F have also traded sites 8 Å from that atom, which gives 0.2 eV of that gain. With 3 H, a form with a ligand on a neighbouring atom may lie lower. With 3 H, 1 H lies under the surface, and no way there was calculated. So that state's energy isn't that of binding on top. With 3 H, 2 of the surface's own O have changed site. That state's energy includes this, on which the methods can differ much. With 3 H, the Hf atom has sunk back towards the slab, which undoes part of the rebuilding. With 4 H, a form with a ligand on a neighbouring atom may lie lower. With 4 H, 1 of the surface's own O has changed site. That state's energy includes this, on which the methods can differ much. With 4 H, the Hf atom has sunk back towards the slab, which undoes part of the rebuilding. The whole face can rebuild to a lower form. Its own record lists a doubt.", "r²SCAN+rVV10": 2.13, "HSE06-D3(BJ)": 1.69, "rev-vdW-DF2": 1.9, "ωB97M-V": 1.97}, {"member": "fluorinated monoclinic ZrO₂(-111), with 18.0 F per nm²", "note": "[Zr with 3 H] + H₂ → [Zr with 4 H] + HF. It starts from a rebuilt surface, 0.85 eV below the prepared one in r²SCAN+rVV10, in which the Zr atom has already come out onto the surface, 6.4 Å from its site, and has 6 F as neighbours. An O and an F have also traded sites 8 Å from that atom, which gives 0.2 eV of that gain. With 3 H, a form with a ligand on a neighbouring atom may lie lower. With 3 H, 1 H lies under the surface, and no way there was calculated. So that state's energy isn't that of binding on top. With 3 H, 2 of the surface's own O have changed site. That state's energy includes this, on which the methods can differ much. With 3 H, the Zr atom has sunk back towards the slab, which undoes part of the rebuilding. With 4 H, a form with a ligand on a neighbouring atom may lie lower. With 4 H, 1 H lies under the surface, and no way there was calculated. So that state's energy isn't that of binding on top. With 4 H, 2 of the surface's own O have changed site. That state's energy includes this, on which the methods can differ much. With 4 H, the Zr atom has sunk back towards the slab, which undoes part of the rebuilding. The whole face can rebuild to a lower form. Its own record lists a doubt.", "r²SCAN+rVV10": 2.13, "HSE06-D3(BJ)": 1.91, "rev-vdW-DF2": 2.09, "RPBE": 2.0, "ωB97M-V": 1.98}, {"member": "fluorinated rutile SnO₂(110), with 9.3 F per nm²", "note": "[Sn with 3 H] + H₂ → [Sn with 4 H] + HF. With 3 H, 2 of the surface's own O have changed site. That state's energy includes this, on which the methods can differ much. With 3 H, the Sn atom has moved 5.9 Å from its site, and is already partly removed. With 4 H, the Sn atom has moved 7.2 Å from its site, and is already partly removed. By a learned potential, the surface with 3 H on its Sn atom and 3 F fewer is metastable by about 4.8 eV. Its own record lists a doubt.", "r²SCAN+rVV10": 1.44, "HSE06-D3(BJ)": 1.27, "rev-vdW-DF2": 1.18, "RPBE": 0.9, "ωB97M-V": 1.45}, {"member": "fluorinated wurtzite ZnO(10-10), with 11.9 F per nm²", "note": "[Zn with 1 H] + H₂ → [Zn with 2 H] + HF. With 1 H, 1 of the surface's own O has changed site. That state's energy includes this, on which the methods can differ much. With 1 H, the Zn atom has moved 4.3 Å from its site, and is already partly removed. With 2 H, 1 of the surface's own O has changed site. That state's energy includes this, on which the methods can differ much. With 2 H, the Zn atom has moved 4.4 Å from its site, and is already partly removed. By a learned potential, the surface with 1 H on its Zn atom and 1 F fewer is metastable by about 0.7 eV. The whole face can rebuild to a lower form.", "r²SCAN+rVV10": 0.95, "HSE06-D3(BJ)": 0.75, "rev-vdW-DF2": 0.82, "RPBE": 0.65, "ωB97M-V": 0.86}, {"member": "fluorinated α-Al₂O₃(0001), with 10.2 F per nm²", "note": "One of its states wasn't found as a sound minimum, though it may have one."}, {"member": "fluorinated α-Al₂O₃(0001), with 15.3 F per nm²", "note": "[Al with 2 H] + H₂ → [Al with 3 H] + HF. Its own record lists a doubt.", "r²SCAN+rVV10": 2.2, "HSE06-D3(BJ)": 1.92, "rev-vdW-DF2": 2.01, "RPBE": 1.71, "ωB97M-V": 2.11}, {"member": "fluorinated β-Ga₂O₃(010), with 11.6 F per nm²", "note": "One of its states wasn't found as a sound minimum, though it may have one."}, {"member": "α-AlF₃(01-12) at its fivefold site", "note": "[Al with 2 H] + H₂ → [Al with 3 H] + HF. With 2 H, a form with a ligand on a neighbouring atom may lie lower. With 2 H, 1 H lies under the surface, and no way there was calculated. So that state's energy isn't that of binding on top. With 3 H, a form with a ligand on a neighbouring atom may lie lower. With 3 H, 1 H lies under the surface, and no way there was calculated. So that state's energy isn't that of binding on top.", "r²SCAN+rVV10": 2.38, "HSE06-D3(BJ)": 2.1, "rev-vdW-DF2": 2.17, "RPBE": 1.86, "ωB97M-V": 2.3}, {"member": "α-AlF₃(01-12) at its sixfold site", "note": "[Al with 2 H] + H₂ → [Al with 3 H] + HF. With 2 H, a form with a ligand on a neighbouring atom may lie lower. With 3 H, a form with a ligand on a neighbouring atom may lie lower.", "r²SCAN+rVV10": 2.32, "HSE06-D3(BJ)": 2.05, "rev-vdW-DF2": 2.11, "RPBE": 1.83, "ωB97M-V": 2.24}, {"member": "α-AlF₃(01-12) with one added AlF₃ unit", "note": "[Al with 2 H] + H₂ → [Al with 3 H] + HF. With 3 H, a form with a ligand on a neighbouring atom may lie lower. By a learned potential, the surface with 2 H on its Al atom and 2 F fewer is metastable by about 0.2 eV.", "r²SCAN+rVV10": 2.37, "HSE06-D3(BJ)": 2.11, "rev-vdW-DF2": 2.2, "RPBE": 1.95, "ωB97M-V": 2.3}, {"member": "α-AlF₃(11-20)", "note": "[Al with 2 H] + H₂ → [Al with 3 H] + HF. With 3 H, 1 H lies under the surface, and no way there was calculated. So that state's energy isn't that of binding on top. By a learned potential, the surface with 3 H on its Al atom and 3 F fewer is metastable by about 0.6 eV.", "r²SCAN+rVV10": 2.34, "HSE06-D3(BJ)": 2.06, "rev-vdW-DF2": 2.14, "RPBE": 1.85, "ωB97M-V": 2.25}, {"member": "β-PbF₂(111)", "note": "[Pb with 1 H] + H₂ → [Pb with 2 H] + HF. With 1 H, 1 H lies under the surface, and no way there was calculated. So that state's energy isn't that of binding on top. With 1 H, 1 of the surface's own F has gone to a new site, and that state's energy includes this, on which the methods can differ much. With 2 H, 1 H lies under the surface, and no way there was calculated. So that state's energy isn't that of binding on top. With 2 H, 2 of the surface's own F have gone to new sites, and that state's energy includes this, on which the methods can differ much. By a learned potential, the surface with 2 H on its Pb atom and 2 F fewer is metastable by about 1.4 eV. With a first anionic ligand this site rebuilds locally, which in three cases gained only 0.1 to 0.2 eV in r²SCAN+rVV10. The other methods probably differ mostly over that, and not over the exchange. The vacancy rebuilds likewise. The whole face can rebuild to a lower form. Its own record lists a doubt.", "r²SCAN+rVV10": 1.71, "HSE06-D3(BJ)": 1.41, "rev-vdW-DF2": 1.63, "RPBE": 1.41, "ωB97M-V": 1.65}, {"member": "β-ZrF₄(-111)", "note": "[Zr with 3 H] + H₂ → [Zr with 4 H] + HF. With 3 H, a form with a ligand on a neighbouring atom may lie lower. With 3 H, 2 H lie under the surface, and no way there was calculated. So that state's energy isn't that of binding on top. With 3 H, the Zr atom has moved 3.1 Å from its site. With 4 H, a form with a ligand on a neighbouring atom may lie lower. With 4 H, 2 H lie under the surface, and no way there was calculated. So that state's energy isn't that of binding on top. With 4 H, the Zr atom has moved 3.1 Å from its site.", "r²SCAN+rVV10": 1.91, "HSE06-D3(BJ)": 1.6, "rev-vdW-DF2": 1.77, "RPBE": 1.5, "ωB97M-V": 1.82}, {"member": "β-ZrF₄(100)", "note": "[Zr with 3 H] + H₂ → [Zr with 4 H] + HF. With 3 H, a form with a ligand on a neighbouring atom may lie lower. With 3 H, 1 H lies under the surface, and no way there was calculated. So that state's energy isn't that of binding on top. With 4 H, a form with a ligand on a neighbouring atom may lie lower. With 4 H, 2 H lie under the surface, and no way there was calculated. So that state's energy isn't that of binding on top.", "r²SCAN+rVV10": 2.09, "HSE06-D3(BJ)": 1.8, "rev-vdW-DF2": 1.97, "RPBE": 1.81, "ωB97M-V": 1.95}, {"member": "β-ZrF₄(100) with one added ZrF₄ unit", "note": "[Zr with 3 H] + H₂ → [Zr with 4 H] + HF. It starts from a rebuilt surface, 0.06 eV below the prepared one in r²SCAN+rVV10, in which the Zr atom has 6 F as neighbours. HSE06-D3(BJ), rev-vdW-DF2 and above all RPBE put the prepared surface below the rebuilt one, which shifts their values wherever only one side is rebuilt. With 3 H, a form with a ligand on a neighbouring atom may lie lower. With 3 H, 1 H lies under the surface, and no way there was calculated. So that state's energy isn't that of binding on top. With 3 H, the Zr atom has moved 2.8 Å from its place in the rebuilt surface. With 4 H, a form with a ligand on a neighbouring atom may lie lower. With 4 H, 1 H lies under the surface, and no way there was calculated. So that state's energy isn't that of binding on top. With 4 H, the Zr atom has moved 2.8 Å from its place in the rebuilt surface.", "r²SCAN+rVV10": 1.92, "HSE06-D3(BJ)": 1.63, "rev-vdW-DF2": 1.77, "RPBE": 1.49, "ωB97M-V": 1.85}]}, {"quantity": "the energy for the atom to leave with its ligands, in eV", "methods_and_checks": ["A model of a step in thermal atomic layer etching. Materials and reagents are varied systematically, so this pair needn't be a known or workable etch. Each value is the energy of its equation's right side less the left, so a large positive one is a very unfavourable step. What isn't in square brackets is a gas. Each gas is the one written molecule, though some would condense or form dimers, as those of Al and Ga do strongly. Plane-wave PAW DFT, with no zero-point terms. Learned potentials proposed the structures, r²SCAN+rVV10 converged them, and any other method is a single point on those. RPBE has no dispersion term, so can put a state that dispersion binds, as it does a large adsorbed molecule, far too high. This sort missed our check against the temperatures at which chlorosilanes and TiCl₄ begin to etch fluoride powders, which tests only an order. Over 17 cases, the energy of an atom's whole removal from one flat face in r²SCAN+rVV10 put 28 of 38 like pairs (74%) in the measured order, where the mark was 75% and chance gives 50%. Those cases rest on seven slabs, and no other ligand or sort of surface was tested. With two or more ligands on the atom, one search alone can miss a far lower form. "], "members": [{"member": "BaF₂(111)", "note": "[Ba with 2 H] → [vacancy] + BaH₂. With 2 H, a form with a ligand on a neighbouring atom may lie lower.", "r²SCAN+rVV10": 5.83, "HSE06-D3(BJ)": 5.81, "rev-vdW-DF2": 5.42, "RPBE": 4.32, "ωB97M-V": 6.06}, {"member": "CaF₂(111)", "note": "[Ca with 2 H] → [vacancy] + CaH₂. With 2 H, a form with a ligand on a neighbouring atom may lie lower.", "r²SCAN+rVV10": 6.15, "HSE06-D3(BJ)": 6.11, "rev-vdW-DF2": 5.63, "RPBE": 4.6, "ωB97M-V": 6.15}, {"member": "CdF₂(111)", "note": "One of its states wasn't found as a sound minimum, though it may have one."}, {"member": "GaF₃(01-12) at its fivefold site", "note": "[Ga with 3 H] → [vacancy] + GaH₃. By a learned potential, the surface with 3 H on its Ga atom and 3 F fewer is metastable by about 3.1 eV. In r²SCAN+rVV10 the vacancy can heal by 1.1 eV.", "r²SCAN+rVV10": 2.53, "HSE06-D3(BJ)": 2.31, "rev-vdW-DF2": 2.15, "RPBE": 1.17, "ωB97M-V": 2.27}, {"member": "HfF₄(-111)", "note": "[Hf with 4 H] → [vacancy] + HfH₄. With 4 H, a form with a ligand on a neighbouring atom may lie lower. With 4 H, 2 H lie under the surface, and no way there was calculated. So that state's energy isn't that of binding on top. This slab ends otherwise than ZrF₄'s of the same face, with two terminal F on the site for one, so their difference isn't the element's.", "r²SCAN+rVV10": 4.13, "HSE06-D3(BJ)": 4.2, "rev-vdW-DF2": 3.9, "RPBE": 3.07, "ωB97M-V": 3.85}, {"member": "HfF₄(100)", "note": "[Hf with 4 H] → [vacancy] + HfH₄. With 4 H, a form with a ligand on a neighbouring atom may lie lower. With 4 H, 3 H lie under the surface, and no way there was calculated. So that state's energy isn't that of binding on top.", "r²SCAN+rVV10": 4.33, "HSE06-D3(BJ)": 4.14, "rev-vdW-DF2": 3.78, "RPBE": 2.26, "ωB97M-V": 4.13}, {"member": "HfF₄(100) with one added HfF₄ unit", "note": "[Hf with 4 H] → [vacancy] + HfH₄. It starts from a rebuilt surface, 0.09 eV below the prepared one in r²SCAN+rVV10, in which the Hf atom has 6 F as neighbours. HSE06-D3(BJ), rev-vdW-DF2 and above all RPBE put the prepared surface below the rebuilt one, which shifts their values wherever only one side is rebuilt. With 4 H, a form with a ligand on a neighbouring atom may lie lower. With 4 H, 1 H lies under the surface, and no way there was calculated. So that state's energy isn't that of binding on top. With 4 H, the Hf atom has moved 2.8 Å from its place in the rebuilt surface.", "r²SCAN+rVV10": 3.96, "HSE06-D3(BJ)": 3.87, "rev-vdW-DF2": 3.6, "RPBE": 2.51, "ωB97M-V": 3.71}, {"member": "InF₃(01-12)", "note": "[In with 3 H] → [vacancy] + InH₃. With 3 H, a ligand is mainly bonded to a neighbouring In atom. By a learned potential, the surface with 3 H on its In atom and 3 F fewer is metastable by about 1.8 eV.", "r²SCAN+rVV10": 2.68, "HSE06-D3(BJ)": 2.55, "rev-vdW-DF2": 2.35, "RPBE": 1.42, "ωB97M-V": 2.45}, {"member": "LaF₃(0001)", "note": "[La with 3 H] → [vacancy] + LaH₃. With 3 H, a form with a ligand on a neighbouring atom may lie lower. With 3 H, 1 H lies under the surface, and no way there was calculated. So that state's energy isn't that of binding on top.", "r²SCAN+rVV10": 6.78, "HSE06-D3(BJ)": 6.66, "rev-vdW-DF2": 6.17, "RPBE": 4.41, "ωB97M-V": 6.88}, {"member": "LiF(100)", "note": "[Li with 1 H] → [vacancy] + LiH.", "r²SCAN+rVV10": 3.63, "HSE06-D3(BJ)": 3.8, "rev-vdW-DF2": 3.36, "RPBE": 2.95, "ωB97M-V": 3.57}, {"member": "MgF₂(110)", "note": "[Mg with 2 H] → [vacancy] + MgH₂. By a learned potential, the surface with 2 H on its Mg atom and 2 F fewer is metastable by about 0.3 eV. In r²SCAN+rVV10 the vacancy can heal by 1.0 eV.", "r²SCAN+rVV10": 4.47, "HSE06-D3(BJ)": 4.39, "rev-vdW-DF2": 3.89, "RPBE": 3.21, "ωB97M-V": 4.24}, {"member": "NiF₂(110)", "note": "[Ni with 2 H] → [vacancy] + NiH₂. With 2 H, 1 H lies under the surface, and no way there was calculated. So that state's energy isn't that of binding on top. In r²SCAN+rVV10 another spin of NiH₂ lies within 0.3 eV, which the other methods didn't calculate and may prefer. In r²SCAN+rVV10 the vacancy can heal by 0.9 eV. HSE06-D3(BJ) and rev-vdW-DF2 are less sure here.", "r²SCAN+rVV10": 4.96, "HSE06-D3(BJ)": 4.61, "rev-vdW-DF2": 4.53, "RPBE": 3.44, "ωB97M-V": 4.68}, {"member": "SnF₄(001)", "note": "[Sn with 4 H] → [vacancy] + SnH₄. With 4 H, 1 H lies under the surface, and no way there was calculated. So that state's energy isn't that of binding on top. By a learned potential, the surface with 4 H on its Sn atom and 4 F fewer is metastable by about 2.7 eV.", "r²SCAN+rVV10": 2.82, "HSE06-D3(BJ)": 2.67, "rev-vdW-DF2": 2.32, "RPBE": 1.06, "ωB97M-V": 2.57}, {"member": "SrF₂(111)", "note": "[Sr with 2 H] → [vacancy] + SrH₂.", "r²SCAN+rVV10": 6.41, "HSE06-D3(BJ)": 6.35, "rev-vdW-DF2": 5.91, "RPBE": 4.87, "ωB97M-V": 6.46}, {"member": "YF₃(010)", "note": "[Y with 3 H] → [vacancy] + YH₃. With 3 H, a form with a ligand on a neighbouring atom may lie lower. With 3 H, 2 H lie under the surface, and no way there was calculated. So that state's energy isn't that of binding on top.", "r²SCAN+rVV10": 6.61, "HSE06-D3(BJ)": 6.38, "rev-vdW-DF2": 6.04, "RPBE": 4.47, "ωB97M-V": 6.64}, {"member": "ZnF₂(110)", "note": "[Zn with 2 H] → [vacancy] + ZnH₂. With 2 H, 1 H lies under the surface, and no way there was calculated. So that state's energy isn't that of binding on top. By a learned potential, the surface with 2 H on its Zn atom and 2 F fewer is metastable by about 2.4 eV. In r²SCAN+rVV10 the vacancy can heal by 0.7 eV.", "r²SCAN+rVV10": 2.18, "HSE06-D3(BJ)": 1.98, "rev-vdW-DF2": 1.68, "RPBE": 0.81, "ωB97M-V": 1.97}, {"member": "amorphous AlF₃", "note": "[Al with 3 H] → [vacancy] + AlH₃. Its own record lists a doubt.", "r²SCAN+rVV10": 3.28, "HSE06-D3(BJ)": 3.03, "rev-vdW-DF2": 2.9, "RPBE": 2.02, "ωB97M-V": 3.1}, {"member": "amorphous AlOF", "note": "No reliable value was found."}, {"member": "amorphous Al₂O₃ with 7.2 F per nm²", "note": "[Al with 3 H] → [vacancy] + AlH₃. With 3 H, the Al atom has moved 2.8 Å from its site. By a learned potential, the surface with 3 H on its Al atom and 3 F fewer is metastable by about 0.4 eV. The whole face can rebuild to a lower form. Its own record lists a doubt.", "r²SCAN+rVV10": 2.48, "HSE06-D3(BJ)": 2.47, "rev-vdW-DF2": 2.18, "RPBE": 1.45, "ωB97M-V": 2.4}, {"member": "amorphous HfF₄", "note": "[Hf with 4 H] → [vacancy] + HfH₄. With 4 H, a form with a ligand on a neighbouring atom may lie lower. With 4 H, 2 H lie under the surface, and no way there was calculated. So that state's energy isn't that of binding on top. With 4 H, 1 of the surface's own F has gone to a new site, and that state's energy includes this, on which the methods can differ much. Its own record lists a doubt.", "HSE06-D3(BJ)": 4.57, "rev-vdW-DF2": 4.14, "RPBE": 3.38, "ωB97M-V": 4.2}, {"member": "amorphous HfOF₂", "note": "[Hf with 4 H] → [vacancy] + HfH₄. It starts from a rebuilt surface, 0.24 eV below the prepared one in r²SCAN+rVV10, in which the Hf atom has moved 2.1 Å and has 6 F and 1 O as neighbours. With 4 H, a form with a ligand on a neighbouring atom may lie lower. Its own record lists a doubt.", "r²SCAN+rVV10": 4.83, "HSE06-D3(BJ)": 4.64, "rev-vdW-DF2": 4.29, "RPBE": 2.8, "ωB97M-V": 4.7}, {"member": "amorphous HfO₂ with 6.7 F per nm²", "note": "[Hf with 4 H] → [vacancy] + HfH₄. It starts from a rebuilt surface, 0.21 eV below the prepared one in r²SCAN+rVV10, in which the Hf atom has 5 F and 1 O as neighbours. An O and an F beside that atom have traded sites. With 4 H, a form with a ligand on a neighbouring atom may lie lower. With 4 H, 1 H lies under the surface, and no way there was calculated. So that state's energy isn't that of binding on top. Around the vacancy, 1 of the surface's own O has changed site. That state's energy includes this, on which the methods can differ much. The whole face can rebuild to a lower form. Its own record lists a doubt.", "r²SCAN+rVV10": 5.51, "HSE06-D3(BJ)": 5.5, "rev-vdW-DF2": 4.89, "RPBE": 3.51, "ωB97M-V": 5.46}, {"member": "amorphous ZrF₄", "note": "[Zr with 4 H] → [vacancy] + ZrH₄. With 4 H, a form with a ligand on a neighbouring atom may lie lower. With 4 H, 2 H lie under the surface, and no way there was calculated. So that state's energy isn't that of binding on top. Its own record lists a doubt.", "r²SCAN+rVV10": 4.4, "HSE06-D3(BJ)": 4.39, "rev-vdW-DF2": 4.08, "ωB97M-V": 4.13}, {"member": "fluorinated anatase TiO₂(101), with 10.3 F per nm²", "note": "One of its states wasn't found as a sound minimum, though it may have one."}, {"member": "fluorinated bixbyite In₂O₃(111), with 3.4 F per nm²", "note": "[In with 3 H] → [vacancy] + InH₃. By a learned potential, the surface with 3 H on its In atom and 3 F fewer is metastable by about 2.7 eV.", "r²SCAN+rVV10": 2.99, "HSE06-D3(BJ)": 2.84, "rev-vdW-DF2": 2.42, "RPBE": 1.24, "ωB97M-V": 2.85}, {"member": "fluorinated bixbyite Y₂O₃(111), with 3.1 F per nm²", "note": "[Y with 3 H] → [vacancy] + YH₃. With 3 H, a form with a ligand on a neighbouring atom may lie lower.", "r²SCAN+rVV10": 8.6, "HSE06-D3(BJ)": 8.55, "rev-vdW-DF2": 7.95, "RPBE": 6.41, "ωB97M-V": 8.81}, {"member": "fluorinated monoclinic HfO₂(-111), with 18.3 F per nm²", "note": "[Hf with 4 H] → [vacancy] + HfH₄. It starts from a rebuilt surface, 1.19 eV below the prepared one in r²SCAN+rVV10, in which the Hf atom has already come out onto the surface, 6.3 Å from its site, and has 6 F as neighbours. An O and an F have also traded sites 8 Å from that atom, which gives 0.2 eV of that gain. With 4 H, a form with a ligand on a neighbouring atom may lie lower. With 4 H, 1 of the surface's own O has changed site. That state's energy includes this, on which the methods can differ much. With 4 H, the Hf atom has sunk back towards the slab, which undoes part of the rebuilding. The whole face can rebuild to a lower form. Its own record lists a doubt.", "r²SCAN+rVV10": 4.01, "HSE06-D3(BJ)": 4.07, "rev-vdW-DF2": 3.5, "RPBE": 1.83, "ωB97M-V": 3.75}, {"member": "fluorinated monoclinic ZrO₂(-111), with 18.0 F per nm²", "note": "[Zr with 4 H] → [vacancy] + ZrH₄. It starts from a rebuilt surface, 0.85 eV below the prepared one in r²SCAN+rVV10, in which the Zr atom has already come out onto the surface, 6.4 Å from its site, and has 6 F as neighbours. An O and an F have also traded sites 8 Å from that atom, which gives 0.2 eV of that gain. With 4 H, a form with a ligand on a neighbouring atom may lie lower. With 4 H, 1 H lies under the surface, and no way there was calculated. So that state's energy isn't that of binding on top. With 4 H, 2 of the surface's own O have changed site. That state's energy includes this, on which the methods can differ much. With 4 H, the Zr atom has sunk back towards the slab, which undoes part of the rebuilding. The whole face can rebuild to a lower form. Its own record lists a doubt.", "HSE06-D3(BJ)": 4.31, "rev-vdW-DF2": 3.71, "RPBE": 1.46, "ωB97M-V": 4.09}, {"member": "fluorinated rutile SnO₂(110), with 9.3 F per nm²", "note": "[Sn with 4 H] → [vacancy] + SnH₄. With 4 H, the Sn atom has moved 7.2 Å from its site, and is already partly removed. By a learned potential, the surface with 4 H on its Sn atom and 4 F fewer is metastable by about 4.7 eV. Its own record lists a doubt.", "r²SCAN+rVV10": 1.13, "HSE06-D3(BJ)": 1.18, "rev-vdW-DF2": 0.99, "RPBE": 0.44, "ωB97M-V": 1.11}, {"member": "fluorinated wurtzite ZnO(10-10), with 11.9 F per nm²", "note": "[Zn with 2 H] → [vacancy] + ZnH₂. With 2 H, 1 of the surface's own O has changed site. That state's energy includes this, on which the methods can differ much. With 2 H, the Zn atom has moved 4.4 Å from its site, and is already partly removed. Around the vacancy, 1 of the surface's own O has changed site. That state's energy includes this, on which the methods can differ much. By a learned potential, the surface with 2 H on its Zn atom and 2 F fewer is metastable by about 0.3 eV. The whole face can rebuild to a lower form.", "r²SCAN+rVV10": 2.02, "HSE06-D3(BJ)": 1.94, "rev-vdW-DF2": 1.62, "RPBE": 1.13, "ωB97M-V": 1.84}, {"member": "fluorinated α-Al₂O₃(0001), with 10.2 F per nm²", "note": "One of its states wasn't found as a sound minimum, though it may have one."}, {"member": "fluorinated α-Al₂O₃(0001), with 15.3 F per nm²", "note": "[Al with 3 H] → [vacancy] + AlH₃. Its own record lists a doubt.", "r²SCAN+rVV10": 3.58, "HSE06-D3(BJ)": 3.64, "rev-vdW-DF2": 3.11, "RPBE": 2.15, "ωB97M-V": 3.38}, {"member": "fluorinated β-Ga₂O₃(010), with 11.6 F per nm²", "note": "One of its states wasn't found as a sound minimum, though it may have one."}, {"member": "α-AlF₃(01-12) at its fivefold site", "note": "[Al with 3 H] → [vacancy] + AlH₃. With 3 H, a form with a ligand on a neighbouring atom may lie lower. With 3 H, 1 H lies under the surface, and no way there was calculated. So that state's energy isn't that of binding on top. In r²SCAN+rVV10 the vacancy can heal by 0.7 eV.", "r²SCAN+rVV10": 3.92, "HSE06-D3(BJ)": 3.78, "rev-vdW-DF2": 3.41, "RPBE": 2.46, "ωB97M-V": 3.68}, {"member": "α-AlF₃(01-12) at its sixfold site", "note": "[Al with 3 H] → [vacancy] + AlH₃. With 3 H, a form with a ligand on a neighbouring atom may lie lower. In r²SCAN+rVV10 the vacancy can heal by 0.8 eV.", "r²SCAN+rVV10": 4.45, "HSE06-D3(BJ)": 4.23, "rev-vdW-DF2": 3.87, "RPBE": 2.79, "ωB97M-V": 4.23}, {"member": "α-AlF₃(01-12) with one added AlF₃ unit", "note": "[Al with 3 H] → [vacancy] + AlH₃. With 3 H, a form with a ligand on a neighbouring atom may lie lower.", "r²SCAN+rVV10": 2.4, "HSE06-D3(BJ)": 2.27, "rev-vdW-DF2": 2.03, "RPBE": 1.31, "ωB97M-V": 2.2}, {"member": "α-AlF₃(11-20)", "note": "[Al with 3 H] → [vacancy] + AlH₃. With 3 H, 1 H lies under the surface, and no way there was calculated. So that state's energy isn't that of binding on top. By a learned potential, the surface with 3 H on its Al atom and 3 F fewer is metastable by about 0.6 eV. In r²SCAN+rVV10 the vacancy can heal by 0.9 eV.", "r²SCAN+rVV10": 3.12, "HSE06-D3(BJ)": 2.99, "rev-vdW-DF2": 2.7, "RPBE": 1.81, "ωB97M-V": 2.91}, {"member": "β-PbF₂(111)", "note": "[Pb with 2 H] → [vacancy] + PbH₂. With 2 H, 1 H lies under the surface, and no way there was calculated. So that state's energy isn't that of binding on top. With 2 H, 2 of the surface's own F have gone to new sites, and that state's energy includes this, on which the methods can differ much. By a learned potential, the surface with 2 H on its Pb atom and 2 F fewer is metastable by about 1.4 eV. With a first anionic ligand this site rebuilds locally, which in three cases gained only 0.1 to 0.2 eV in r²SCAN+rVV10. The other methods probably differ mostly over that, and not over the exchange. The vacancy rebuilds likewise. The whole face can rebuild to a lower form. Its own record lists a doubt.", "r²SCAN+rVV10": 1.77, "HSE06-D3(BJ)": 1.97, "rev-vdW-DF2": 1.88, "RPBE": 1.26, "ωB97M-V": 1.62}, {"member": "β-ZrF₄(-111)", "note": "[Zr with 4 H] → [vacancy] + ZrH₄. With 4 H, a form with a ligand on a neighbouring atom may lie lower. With 4 H, 2 H lie under the surface, and no way there was calculated. So that state's energy isn't that of binding on top. With 4 H, the Zr atom has moved 3.1 Å from its site.", "r²SCAN+rVV10": 4.48, "HSE06-D3(BJ)": 4.59, "rev-vdW-DF2": 4.21, "RPBE": 3.25, "ωB97M-V": 4.15}, {"member": "β-ZrF₄(100)", "note": "[Zr with 4 H] → [vacancy] + ZrH₄. With 4 H, a form with a ligand on a neighbouring atom may lie lower. With 4 H, 2 H lie under the surface, and no way there was calculated. So that state's energy isn't that of binding on top.", "r²SCAN+rVV10": 4.37, "HSE06-D3(BJ)": 4.29, "rev-vdW-DF2": 3.86, "RPBE": 2.36, "ωB97M-V": 4.22}, {"member": "β-ZrF₄(100) with one added ZrF₄ unit", "note": "[Zr with 4 H] → [vacancy] + ZrH₄. It starts from a rebuilt surface, 0.06 eV below the prepared one in r²SCAN+rVV10, in which the Zr atom has 6 F as neighbours. HSE06-D3(BJ), rev-vdW-DF2 and above all RPBE put the prepared surface below the rebuilt one, which shifts their values wherever only one side is rebuilt. With 4 H, a form with a ligand on a neighbouring atom may lie lower. With 4 H, 1 H lies under the surface, and no way there was calculated. So that state's energy isn't that of binding on top. With 4 H, the Zr atom has moved 2.8 Å from its place in the rebuilt surface.", "r²SCAN+rVV10": 3.97, "HSE06-D3(BJ)": 3.95, "rev-vdW-DF2": 3.68, "RPBE": 2.59, "ωB97M-V": 3.72}]}, {"quantity": "the energy of the whole removal from this site, in eV", "methods_and_checks": ["A model of a step in thermal atomic layer etching. Materials and reagents are varied systematically, so this pair needn't be a known or workable etch. Each value is the energy of its equation's right side less the left, so a large positive one is a very unfavourable step. What isn't in square brackets is a gas. Each gas is the one written molecule, though some would condense or form dimers, as those of Al and Ga do strongly. Plane-wave PAW DFT, with no zero-point terms. Learned potentials proposed the structures, r²SCAN+rVV10 converged them, and any other method is a single point on those. RPBE has no dispersion term, so can put a state that dispersion binds, as it does a large adsorbed molecule, far too high. This sort missed our check against the temperatures at which chlorosilanes and TiCl₄ begin to etch fluoride powders, which tests only an order. Over 17 cases, the energy of an atom's whole removal from one flat face in r²SCAN+rVV10 put 28 of 38 like pairs (74%) in the measured order, where the mark was 75% and chance gives 50%. Those cases rest on seven slabs, and no other ligand or sort of surface was tested. With two or more ligands on the atom, one search alone can miss a far lower form. "], "members": [{"member": "BaF₂(111)", "note": "[surface] + 2 H₂ → [vacancy] + BaH₂ + 2 HF.", "r²SCAN+rVV10": 10.86, "HSE06-D3(BJ)": 10.4, "rev-vdW-DF2": 10.33, "RPBE": 8.95, "ωB97M-V": 10.84}, {"member": "CaF₂(111)", "note": "[surface] + 2 H₂ → [vacancy] + CaH₂ + 2 HF.", "r²SCAN+rVV10": 11.24, "HSE06-D3(BJ)": 10.77, "rev-vdW-DF2": 10.55, "RPBE": 9.21, "ωB97M-V": 10.99}, {"member": "CdF₂(111)", "note": "[surface] + 2 H₂ → [vacancy] + CdH₂ + 2 HF.", "r²SCAN+rVV10": 5.25, "rev-vdW-DF2": 4.21, "RPBE": 2.79, "ωB97M-V": 5.0}, {"member": "GaF₃(01-12) at its fivefold site", "note": "[surface] + 3 H₂ → [vacancy] + GaH₃ + 3 HF. In r²SCAN+rVV10 the vacancy can heal by 1.1 eV.", "r²SCAN+rVV10": 6.71, "HSE06-D3(BJ)": 5.75, "rev-vdW-DF2": 5.58, "RPBE": 3.93, "ωB97M-V": 6.2}, {"member": "HfF₄(-111)", "note": "[surface] + 4 H₂ → [vacancy] + HfH₄ + 4 HF. This slab ends otherwise than ZrF₄'s of the same face, with two terminal F on the site for one, so their difference isn't the element's.", "r²SCAN+rVV10": 12.59, "HSE06-D3(BJ)": 11.6, "rev-vdW-DF2": 11.76, "RPBE": 10.1, "ωB97M-V": 11.96}, {"member": "HfF₄(100)", "note": "[surface] + 4 H₂ → [vacancy] + HfH₄ + 4 HF.", "r²SCAN+rVV10": 13.27, "HSE06-D3(BJ)": 12.04, "rev-vdW-DF2": 12.1, "RPBE": 9.74, "ωB97M-V": 12.7}, {"member": "HfF₄(100) with one added HfF₄ unit", "note": "[surface] + 4 H₂ → [vacancy] + HfH₄ + 4 HF. It starts from a rebuilt surface, 0.09 eV below the prepared one in r²SCAN+rVV10, in which the Hf atom has 6 F as neighbours. HSE06-D3(BJ), rev-vdW-DF2 and above all RPBE put the prepared surface below the rebuilt one, which shifts their values wherever only one side is rebuilt.", "r²SCAN+rVV10": 11.84, "HSE06-D3(BJ)": 10.42, "rev-vdW-DF2": 10.68, "RPBE": 8.15, "ωB97M-V": 11.28}, {"member": "InF₃(01-12)", "note": "[surface] + 3 H₂ → [vacancy] + InH₃ + 3 HF.", "r²SCAN+rVV10": 6.18, "HSE06-D3(BJ)": 5.2, "rev-vdW-DF2": 5.1, "RPBE": 3.64, "ωB97M-V": 5.65}, {"member": "LaF₃(0001)", "note": "[surface] + 3 H₂ → [vacancy] + LaH₃ + 3 HF.", "r²SCAN+rVV10": 13.98, "HSE06-D3(BJ)": 13.0, "rev-vdW-DF2": 12.98, "RPBE": 10.41, "ωB97M-V": 13.86}, {"member": "LiF(100)", "note": "[surface] + H₂ → [vacancy] + LiH + HF.", "r²SCAN+rVV10": 6.3, "HSE06-D3(BJ)": 6.24, "rev-vdW-DF2": 5.92, "RPBE": 5.33, "ωB97M-V": 6.09}, {"member": "MgF₂(110)", "note": "[surface] + 2 H₂ → [vacancy] + MgH₂ + 2 HF. In r²SCAN+rVV10 the vacancy can heal by 1.0 eV.", "r²SCAN+rVV10": 9.69, "HSE06-D3(BJ)": 9.11, "rev-vdW-DF2": 8.79, "RPBE": 7.62, "ωB97M-V": 9.22}, {"member": "NiF₂(110)", "note": "[surface] + 2 H₂ → [vacancy] + NiH₂ + 2 HF. In r²SCAN+rVV10 another spin of NiH₂ lies within 0.3 eV, which the other methods didn't calculate and may prefer. In r²SCAN+rVV10 the vacancy can heal by 0.9 eV. HSE06-D3(BJ) and rev-vdW-DF2 are less sure here.", "r²SCAN+rVV10": 7.45, "HSE06-D3(BJ)": 6.72, "rev-vdW-DF2": 5.88, "RPBE": 4.37, "ωB97M-V": 7.22}, {"member": "SnF₄(001)", "note": "[surface] + 4 H₂ → [vacancy] + SnH₄ + 4 HF.", "r²SCAN+rVV10": 6.12, "HSE06-D3(BJ)": 4.85, "rev-vdW-DF2": 4.67, "RPBE": 2.66, "ωB97M-V": 5.39}, {"member": "SrF₂(111)", "note": "[surface] + 2 H₂ → [vacancy] + SrH₂ + 2 HF.", "r²SCAN+rVV10": 11.46, "HSE06-D3(BJ)": 10.97, "rev-vdW-DF2": 10.81, "RPBE": 9.48, "ωB97M-V": 11.25}, {"member": "YF₃(010)", "note": "[surface] + 3 H₂ → [vacancy] + YH₃ + 3 HF.", "r²SCAN+rVV10": 14.03, "HSE06-D3(BJ)": 12.93, "rev-vdW-DF2": 13.0, "RPBE": 10.62, "ωB97M-V": 13.77}, {"member": "ZnF₂(110)", "note": "[surface] + 2 H₂ → [vacancy] + ZnH₂ + 2 HF. In r²SCAN+rVV10 the vacancy can heal by 0.7 eV.", "r²SCAN+rVV10": 5.07, "HSE06-D3(BJ)": 4.38, "rev-vdW-DF2": 4.08, "RPBE": 2.7, "ωB97M-V": 4.71}, {"member": "amorphous AlF₃", "note": "[surface] + 3 H₂ → [vacancy] + AlH₃ + 3 HF. Its own record lists a doubt.", "r²SCAN+rVV10": 9.74, "HSE06-D3(BJ)": 8.75, "rev-vdW-DF2": 8.79, "RPBE": 7.23, "ωB97M-V": 9.25}, {"member": "amorphous AlOF", "note": "[surface] + 3 H₂ → [vacancy] + AlH₃ + 3 HF. It starts from a rebuilt surface, 0.21 eV below the prepared one in r²SCAN+rVV10, in which the Al atom has 4 F and 2 O as neighbours. An O and an F have also traded sites about 5 Å from that atom, which gives 0.05 eV of that gain. Around the vacancy, 1 of the surface's own O has changed site. That state's energy includes this, on which the methods can differ much. In r²SCAN+rVV10 the vacancy can heal by 0.8 eV. Its own record lists a doubt.", "r²SCAN+rVV10": 10.91, "HSE06-D3(BJ)": 10.05, "rev-vdW-DF2": 9.7, "RPBE": 7.59, "ωB97M-V": 10.46}, {"member": "amorphous Al₂O₃ with 7.2 F per nm²", "note": "[surface] + 3 H₂ → [vacancy] + AlH₃ + 3 HF. The whole face can rebuild to a lower form. Its own record lists a doubt.", "r²SCAN+rVV10": 8.67, "HSE06-D3(BJ)": 8.03, "rev-vdW-DF2": 7.87, "RPBE": 6.55, "ωB97M-V": 8.21}, {"member": "amorphous HfF₄", "note": "[surface] + 4 H₂ → [vacancy] + HfH₄ + 4 HF. Its own record lists a doubt.", "r²SCAN+rVV10": 12.62, "HSE06-D3(BJ)": 11.53, "rev-vdW-DF2": 11.64, "RPBE": 9.65, "ωB97M-V": 12.07}, {"member": "amorphous HfOF₂", "note": "[surface] + 4 H₂ → [vacancy] + HfH₄ + 4 HF. It starts from a rebuilt surface, 0.24 eV below the prepared one in r²SCAN+rVV10, in which the Hf atom has moved 2.1 Å and has 6 F and 1 O as neighbours. Its own record lists a doubt.", "r²SCAN+rVV10": 12.82, "HSE06-D3(BJ)": 11.45, "rev-vdW-DF2": 11.66, "RPBE": 9.15, "ωB97M-V": 12.3}, {"member": "amorphous HfO₂ with 6.7 F per nm²", "note": "[surface] + 4 H₂ → [vacancy] + HfH₄ + 4 HF. It starts from a rebuilt surface, 0.21 eV below the prepared one in r²SCAN+rVV10, in which the Hf atom has 5 F and 1 O as neighbours. An O and an F beside that atom have traded sites. Around the vacancy, 1 of the surface's own O has changed site. That state's energy includes this, on which the methods can differ much. The whole face can rebuild to a lower form. Its own record lists a doubt.", "r²SCAN+rVV10": 14.15, "HSE06-D3(BJ)": 13.08, "rev-vdW-DF2": 13.04, "RPBE": 10.9, "ωB97M-V": 13.67}, {"member": "amorphous ZrF₄", "note": "[surface] + 4 H₂ → [vacancy] + ZrH₄ + 4 HF. Its own record lists a doubt.", "r²SCAN+rVV10": 12.66, "HSE06-D3(BJ)": 11.67, "rev-vdW-DF2": 11.95, "RPBE": 10.46, "ωB97M-V": 12.15}, {"member": "fluorinated anatase TiO₂(101), with 10.3 F per nm²", "note": "[surface] + 4 H₂ → [vacancy] + TiH₄ + 4 HF. Around the vacancy, 1 of the surface's own O has changed site. That state's energy includes this, on which the methods can differ much.", "r²SCAN+rVV10": 12.86, "HSE06-D3(BJ)": 11.98, "rev-vdW-DF2": 11.95, "RPBE": 9.86, "ωB97M-V": 11.97}, {"member": "fluorinated bixbyite In₂O₃(111), with 3.4 F per nm²", "note": "[surface] + 3 H₂ → [vacancy] + InH₃ + 3 HF.", "r²SCAN+rVV10": 7.97, "HSE06-D3(BJ)": 6.96, "rev-vdW-DF2": 6.8, "RPBE": 5.03, "ωB97M-V": 7.65}, {"member": "fluorinated bixbyite Y₂O₃(111), with 3.1 F per nm²", "note": "[surface] + 3 H₂ → [vacancy] + YH₃ + 3 HF.", "r²SCAN+rVV10": 16.03, "HSE06-D3(BJ)": 15.27, "rev-vdW-DF2": 15.07, "RPBE": 12.95, "ωB97M-V": 15.96}, {"member": "fluorinated monoclinic HfO₂(-111), with 18.3 F per nm²", "note": "[surface] + 4 H₂ → [vacancy] + HfH₄ + 4 HF. It starts from a rebuilt surface, 1.19 eV below the prepared one in r²SCAN+rVV10, in which the Hf atom has already come out onto the surface, 6.3 Å from its site, and has 6 F as neighbours. An O and an F have also traded sites 8 Å from that atom, which gives 0.2 eV of that gain. The whole face can rebuild to a lower form. Its own record lists a doubt.", "r²SCAN+rVV10": 12.4, "HSE06-D3(BJ)": 11.4, "rev-vdW-DF2": 11.6, "RPBE": 9.96, "ωB97M-V": 11.88}, {"member": "fluorinated monoclinic ZrO₂(-111), with 18.0 F per nm²", "note": "[surface] + 4 H₂ → [vacancy] + ZrH₄ + 4 HF. It starts from a rebuilt surface, 0.85 eV below the prepared one in r²SCAN+rVV10, in which the Zr atom has already come out onto the surface, 6.4 Å from its site, and has 6 F as neighbours. An O and an F have also traded sites 8 Å from that atom, which gives 0.2 eV of that gain. The whole face can rebuild to a lower form. Its own record lists a doubt.", "r²SCAN+rVV10": 12.35, "HSE06-D3(BJ)": 11.4, "rev-vdW-DF2": 11.65, "RPBE": 10.01, "ωB97M-V": 11.88}, {"member": "fluorinated rutile SnO₂(110), with 9.3 F per nm²", "note": "[surface] + 4 H₂ → [vacancy] + SnH₄ + 4 HF. Its own record lists a doubt.", "r²SCAN+rVV10": 7.51, "HSE06-D3(BJ)": 6.54, "rev-vdW-DF2": 6.08, "RPBE": 3.87, "ωB97M-V": 7.08}, {"member": "fluorinated wurtzite ZnO(10-10), with 11.9 F per nm²", "note": "[surface] + 2 H₂ → [vacancy] + ZnH₂ + 2 HF. Around the vacancy, 1 of the surface's own O has changed site. That state's energy includes this, on which the methods can differ much. The whole face can rebuild to a lower form.", "r²SCAN+rVV10": 3.81, "HSE06-D3(BJ)": 3.38, "rev-vdW-DF2": 3.2, "RPBE": 2.28, "ωB97M-V": 3.53}, {"member": "fluorinated α-Al₂O₃(0001), with 10.2 F per nm²", "note": "[surface] + 3 H₂ → [vacancy] + AlH₃ + 3 HF. It starts from a rebuilt surface, 0.97 eV below the prepared one in r²SCAN+rVV10, in which the Al atom has moved 5.5 Å and has 3 F and 3 O as neighbours. Its own record lists a doubt.", "r²SCAN+rVV10": 9.8, "HSE06-D3(BJ)": 9.1, "rev-vdW-DF2": 9.0, "RPBE": 7.66, "ωB97M-V": 9.35}, {"member": "fluorinated α-Al₂O₃(0001), with 15.3 F per nm²", "note": "[surface] + 3 H₂ → [vacancy] + AlH₃ + 3 HF. Its own record lists a doubt.", "r²SCAN+rVV10": 10.2, "HSE06-D3(BJ)": 9.42, "rev-vdW-DF2": 9.11, "RPBE": 7.25, "ωB97M-V": 9.72}, {"member": "fluorinated β-Ga₂O₃(010), with 11.6 F per nm²", "note": "[surface] + 3 H₂ → [vacancy] + GaH₃ + 3 HF. In r²SCAN+rVV10 the vacancy can heal by 1.2 eV. The whole face can rebuild to a lower form.", "r²SCAN+rVV10": 6.92, "HSE06-D3(BJ)": 5.87, "rev-vdW-DF2": 5.83, "RPBE": 3.86, "ωB97M-V": 6.55}, {"member": "α-AlF₃(01-12) at its fivefold site", "note": "[surface] + 3 H₂ → [vacancy] + AlH₃ + 3 HF. In r²SCAN+rVV10 the vacancy can heal by 0.7 eV.", "r²SCAN+rVV10": 11.04, "HSE06-D3(BJ)": 10.05, "rev-vdW-DF2": 9.87, "RPBE": 8.04, "ωB97M-V": 10.51}, {"member": "α-AlF₃(01-12) at its sixfold site", "note": "[surface] + 3 H₂ → [vacancy] + AlH₃ + 3 HF. In r²SCAN+rVV10 the vacancy can heal by 0.8 eV.", "r²SCAN+rVV10": 11.1, "HSE06-D3(BJ)": 10.12, "rev-vdW-DF2": 9.92, "RPBE": 8.12, "ωB97M-V": 10.57}, {"member": "α-AlF₃(01-12) with one added AlF₃ unit", "note": "[surface] + 3 H₂ → [vacancy] + AlH₃ + 3 HF.", "r²SCAN+rVV10": 8.86, "HSE06-D3(BJ)": 8.01, "rev-vdW-DF2": 7.96, "RPBE": 6.61, "ωB97M-V": 8.37}, {"member": "α-AlF₃(11-20)", "note": "[surface] + 3 H₂ → [vacancy] + AlH₃ + 3 HF. In r²SCAN+rVV10 the vacancy can heal by 0.9 eV.", "r²SCAN+rVV10": 9.62, "HSE06-D3(BJ)": 8.72, "rev-vdW-DF2": 8.63, "RPBE": 7.03, "ωB97M-V": 9.11}, {"member": "β-PbF₂(111)", "note": "[surface] + 2 H₂ → [vacancy] + PbH₂ + 2 HF. With a first anionic ligand this site rebuilds locally, which in three cases gained only 0.1 to 0.2 eV in r²SCAN+rVV10. The other methods probably differ mostly over that, and not over the exchange. The vacancy rebuilds likewise. The whole face can rebuild to a lower form. Its own record lists a doubt.", "r²SCAN+rVV10": 5.03, "HSE06-D3(BJ)": 4.98, "rev-vdW-DF2": 5.53, "RPBE": 5.03, "ωB97M-V": 4.8}, {"member": "β-ZrF₄(-111)", "note": "[surface] + 4 H₂ → [vacancy] + ZrH₄ + 4 HF.", "r²SCAN+rVV10": 12.43, "HSE06-D3(BJ)": 11.36, "rev-vdW-DF2": 11.58, "RPBE": 9.64, "ωB97M-V": 11.92}, {"member": "β-ZrF₄(100)", "note": "[surface] + 4 H₂ → [vacancy] + ZrH₄ + 4 HF.", "r²SCAN+rVV10": 13.14, "HSE06-D3(BJ)": 12.04, "rev-vdW-DF2": 12.12, "RPBE": 9.77, "ωB97M-V": 12.67}, {"member": "β-ZrF₄(100) with one added ZrF₄ unit", "note": "[surface] + 4 H₂ → [vacancy] + ZrH₄ + 4 HF. It starts from a rebuilt surface, 0.06 eV below the prepared one in r²SCAN+rVV10, in which the Zr atom has 6 F as neighbours. HSE06-D3(BJ), rev-vdW-DF2 and above all RPBE put the prepared surface below the rebuilt one, which shifts their values wherever only one side is rebuilt.", "r²SCAN+rVV10": 11.79, "HSE06-D3(BJ)": 10.48, "rev-vdW-DF2": 10.77, "RPBE": 8.25, "ωB97M-V": 11.3}]}, {"quantity": "the energy of the whole removal from the bulk crystal, in eV", "methods_and_checks": ["A model of a step in thermal atomic layer etching. Materials and reagents are varied systematically, so this pair needn't be a known or workable etch. Each value is the energy of its equation's right side less the left, so a large positive one is a very unfavourable step. What isn't in square brackets is a gas. Each gas is the one written molecule, though some would condense or form dimers, as those of Al and Ga do strongly. Plane-wave PAW DFT, with no zero-point terms. Learned potentials proposed the structures, r²SCAN+rVV10 converged them, and any other method is a single point on those. RPBE has no dispersion term, so can put a state that dispersion binds, as it does a large adsorbed molecule, far too high. This sort missed our check against the temperatures at which chlorosilanes and TiCl₄ begin to etch fluoride powders, which tests only an order. Over 17 cases, the energy of an atom's whole removal from one flat face in r²SCAN+rVV10 put 28 of 38 like pairs (74%) in the measured order, where the mark was 75% and chance gives 50%. Those cases rest on seven slabs, and no other ligand or sort of surface was tested. With two or more ligands on the atom, one search alone can miss a far lower form. "], "members": [{"member": "BaF₂(111)", "note": "[Ba's share of the crystal] + 2 H₂ → BaH₂ + 2 HF. It doesn't depend on the face.", "r²SCAN+rVV10": 8.91, "HSE06-D3(BJ)": 8.55, "rev-vdW-DF2": 8.52, "RPBE": 7.44, "ωB97M-V": 8.8}, {"member": "CaF₂(111)", "note": "[Ca's share of the crystal] + 2 H₂ → CaH₂ + 2 HF. It doesn't depend on the face.", "r²SCAN+rVV10": 9.3, "HSE06-D3(BJ)": 8.88, "rev-vdW-DF2": 8.76, "RPBE": 7.65, "ωB97M-V": 8.93}, {"member": "CdF₂(111)", "note": "[Cd's share of the crystal] + 2 H₂ → CdH₂ + 2 HF. It doesn't depend on the face.", "r²SCAN+rVV10": 3.78, "HSE06-D3(BJ)": 3.09, "rev-vdW-DF2": 2.96, "RPBE": 1.88, "ωB97M-V": 3.48}, {"member": "GaF₃(01-12) at its fivefold site", "note": "[Ga's share of the crystal] + 3 H₂ → GaH₃ + 3 HF. It doesn't depend on the face.", "r²SCAN+rVV10": 4.88, "HSE06-D3(BJ)": 4.05, "rev-vdW-DF2": 4.06, "RPBE": 2.79, "ωB97M-V": 4.4}, {"member": "HfF₄(-111)", "note": "[Hf's share of the crystal] + 4 H₂ → HfH₄ + 4 HF. It doesn't depend on the face.", "r²SCAN+rVV10": 12.35, "HSE06-D3(BJ)": 11.19, "rev-vdW-DF2": 11.39, "RPBE": 9.42, "ωB97M-V": 11.78}, {"member": "HfF₄(100)", "note": "[Hf's share of the crystal] + 4 H₂ → HfH₄ + 4 HF. It doesn't depend on the face.", "r²SCAN+rVV10": 12.35, "HSE06-D3(BJ)": 11.19, "rev-vdW-DF2": 11.39, "RPBE": 9.42, "ωB97M-V": 11.78}, {"member": "HfF₄(100) with one added HfF₄ unit", "note": "[Hf's share of the crystal] + 4 H₂ → HfH₄ + 4 HF. It doesn't depend on the face.", "r²SCAN+rVV10": 12.35, "HSE06-D3(BJ)": 11.19, "rev-vdW-DF2": 11.39, "RPBE": 9.42, "ωB97M-V": 11.78}, {"member": "InF₃(01-12)", "note": "[In's share of the crystal] + 3 H₂ → InH₃ + 3 HF. It doesn't depend on the face.", "r²SCAN+rVV10": 4.99, "HSE06-D3(BJ)": 4.12, "rev-vdW-DF2": 4.19, "RPBE": 3.1, "ωB97M-V": 4.48}, {"member": "LaF₃(0001)", "note": "[La's share of the crystal] + 3 H₂ → LaH₃ + 3 HF. It doesn't depend on the face.", "r²SCAN+rVV10": 12.24, "HSE06-D3(BJ)": 11.53, "rev-vdW-DF2": 11.59, "RPBE": 9.74, "ωB97M-V": 12.09}, {"member": "LiF(100)", "note": "[Li's share of the crystal] + H₂ → LiH + HF. It doesn't depend on the face.", "r²SCAN+rVV10": 5.14, "HSE06-D3(BJ)": 5.14, "rev-vdW-DF2": 4.86, "RPBE": 4.41, "ωB97M-V": 4.95}, {"member": "MgF₂(110)", "note": "[Mg's share of the crystal] + 2 H₂ → MgH₂ + 2 HF. It doesn't depend on the face.", "r²SCAN+rVV10": 7.86, "HSE06-D3(BJ)": 7.39, "rev-vdW-DF2": 7.18, "RPBE": 6.28, "ωB97M-V": 7.44}, {"member": "NiF₂(110)", "note": "[Ni's share of the crystal] + 2 H₂ → NiH₂ + 2 HF. In r²SCAN+rVV10 another spin of NiH₂ lies within 0.3 eV, which the other methods didn't calculate and may prefer. It doesn't depend on the face.", "r²SCAN+rVV10": 5.49, "HSE06-D3(BJ)": 4.9, "RPBE": 3.28, "ωB97M-V": 5.23}, {"member": "SnF₄(001)", "note": "[Sn's share of the crystal] + 4 H₂ → SnH₄ + 4 HF. It doesn't depend on the face.", "r²SCAN+rVV10": 3.69, "HSE06-D3(BJ)": 2.55, "rev-vdW-DF2": 2.86, "RPBE": 1.49, "ωB97M-V": 3.05}, {"member": "SrF₂(111)", "note": "[Sr's share of the crystal] + 2 H₂ → SrH₂ + 2 HF. It doesn't depend on the face.", "r²SCAN+rVV10": 9.3, "HSE06-D3(BJ)": 8.9, "rev-vdW-DF2": 8.79, "RPBE": 7.72, "ωB97M-V": 9.01}, {"member": "YF₃(010)", "note": "[Y's share of the crystal] + 3 H₂ → YH₃ + 3 HF. It doesn't depend on the face.", "r²SCAN+rVV10": 12.28, "HSE06-D3(BJ)": 11.45, "rev-vdW-DF2": 11.52, "RPBE": 9.73, "ωB97M-V": 11.93}, {"member": "ZnF₂(110)", "note": "[Zn's share of the crystal] + 2 H₂ → ZnH₂ + 2 HF. It doesn't depend on the face.", "r²SCAN+rVV10": 3.9, "HSE06-D3(BJ)": 3.37, "rev-vdW-DF2": 3.16, "RPBE": 2.15, "ωB97M-V": 3.58}, {"member": "α-AlF₃(01-12) at its fivefold site", "note": "[Al's share of the crystal] + 3 H₂ → AlH₃ + 3 HF. It doesn't depend on the face.", "r²SCAN+rVV10": 8.78, "HSE06-D3(BJ)": 7.95, "rev-vdW-DF2": 7.94, "RPBE": 6.61, "ωB97M-V": 8.31}, {"member": "α-AlF₃(01-12) at its sixfold site", "note": "[Al's share of the crystal] + 3 H₂ → AlH₃ + 3 HF. It doesn't depend on the face.", "r²SCAN+rVV10": 8.78, "HSE06-D3(BJ)": 7.95, "rev-vdW-DF2": 7.94, "RPBE": 6.61, "ωB97M-V": 8.31}, {"member": "α-AlF₃(01-12) with one added AlF₃ unit", "note": "[Al's share of the crystal] + 3 H₂ → AlH₃ + 3 HF. It doesn't depend on the face.", "r²SCAN+rVV10": 8.78, "HSE06-D3(BJ)": 7.95, "rev-vdW-DF2": 7.94, "RPBE": 6.61, "ωB97M-V": 8.31}, {"member": "α-AlF₃(11-20)", "note": "[Al's share of the crystal] + 3 H₂ → AlH₃ + 3 HF. It doesn't depend on the face.", "r²SCAN+rVV10": 8.78, "HSE06-D3(BJ)": 7.95, "rev-vdW-DF2": 7.94, "RPBE": 6.61, "ωB97M-V": 8.31}, {"member": "β-PbF₂(111)", "note": "[Pb's share of the crystal] + 2 H₂ → PbH₂ + 2 HF. It doesn't depend on the face. Its own record lists a doubt.", "r²SCAN+rVV10": 4.76, "HSE06-D3(BJ)": 4.23, "rev-vdW-DF2": 4.51, "RPBE": 3.49, "ωB97M-V": 4.43}, {"member": "β-ZrF₄(-111)", "note": "[Zr's share of the crystal] + 4 H₂ → ZrH₄ + 4 HF. It doesn't depend on the face.", "r²SCAN+rVV10": 12.28, "HSE06-D3(BJ)": 11.23, "rev-vdW-DF2": 11.45, "RPBE": 9.5, "ωB97M-V": 11.8}, {"member": "β-ZrF₄(100)", "note": "[Zr's share of the crystal] + 4 H₂ → ZrH₄ + 4 HF. It doesn't depend on the face.", "r²SCAN+rVV10": 12.28, "HSE06-D3(BJ)": 11.23, "rev-vdW-DF2": 11.45, "RPBE": 9.5, "ωB97M-V": 11.8}, {"member": "β-ZrF₄(100) with one added ZrF₄ unit", "note": "[Zr's share of the crystal] + 4 H₂ → ZrH₄ + 4 HF. It doesn't depend on the face.", "r²SCAN+rVV10": 12.28, "HSE06-D3(BJ)": 11.23, "rev-vdW-DF2": 11.45, "RPBE": 9.5, "ωB97M-V": 11.8}]}, {"quantity": "the energy to take up the last ligand from another reagent, in eV", "methods_and_checks": ["A model of a step in thermal atomic layer etching. Materials and reagents are varied systematically, so this pair needn't be a known or workable etch. Each value is the energy of its equation's right side less the left, so a large positive one is a very unfavourable step. What isn't in square brackets is a gas. Each gas is the one written molecule, though some would condense or form dimers, as those of Al and Ga do strongly. Plane-wave PAW DFT, with no zero-point terms. Learned potentials proposed the structures, r²SCAN+rVV10 converged them, and any other method is a single point on those. RPBE has no dispersion term, so can put a state that dispersion binds, as it does a large adsorbed molecule, far too high. This sort missed our check against the temperatures at which chlorosilanes and TiCl₄ begin to etch fluoride powders, which tests only an order. Over 17 cases, the energy of an atom's whole removal from one flat face in r²SCAN+rVV10 put 28 of 38 like pairs (74%) in the measured order, where the mark was 75% and chance gives 50%. Those cases rest on seven slabs, and no other ligand or sort of surface was tested. With two or more ligands on the atom, one search alone can miss a far lower form. "], "members": [{"member": "BaF₂(111)", "note": "[Ba with 1 H] + SiH₄ → [Ba with 2 H] + SiH₃F. With 2 H, a form with a ligand on a neighbouring atom may lie lower.", "r²SCAN+rVV10": 1.37, "HSE06-D3(BJ)": 1.3, "rev-vdW-DF2": 1.36, "RPBE": 1.35, "ωB97M-V": 1.3}, {"member": "CaF₂(111)", "note": "[Ca with 1 H] + SiH₄ → [Ca with 2 H] + SiH₃F. With 2 H, a form with a ligand on a neighbouring atom may lie lower.", "r²SCAN+rVV10": 1.39, "HSE06-D3(BJ)": 1.33, "rev-vdW-DF2": 1.36, "RPBE": 1.33, "ωB97M-V": 1.32}, {"member": "CdF₂(111)", "note": "One of its states wasn't found as a sound minimum, though it may have one."}, {"member": "GaF₃(01-12) at its fivefold site", "note": "[Ga with 2 H] + SiH₄ → [Ga with 3 H] + SiH₃F. By a learned potential, the surface with 3 H on its Ga atom and 3 F fewer is metastable by about 3.1 eV.", "r²SCAN+rVV10": 0.24, "HSE06-D3(BJ)": 0.12, "rev-vdW-DF2": 0.03, "RPBE": -0.14, "ωB97M-V": 0.24}, {"member": "HfF₄(-111)", "note": "[Hf with 3 H] + SiH₄ → [Hf with 4 H] + SiH₃F. With 3 H, a form with a ligand on a neighbouring atom may lie lower. With 3 H, 1 H lies under the surface, and no way there was calculated. So that state's energy isn't that of binding on top. With 4 H, a form with a ligand on a neighbouring atom may lie lower. With 4 H, 2 H lie under the surface, and no way there was calculated. So that state's energy isn't that of binding on top. This slab ends otherwise than ZrF₄'s of the same face, with two terminal F on the site for one, so their difference isn't the element's.", "r²SCAN+rVV10": 0.94, "HSE06-D3(BJ)": 0.79, "rev-vdW-DF2": 0.81, "RPBE": 0.67, "ωB97M-V": 0.88}, {"member": "HfF₄(100)", "note": "[Hf with 3 H] + SiH₄ → [Hf with 4 H] + SiH₃F. With 3 H, a form with a ligand on a neighbouring atom may lie lower. With 3 H, 2 H lie under the surface, and no way there was calculated. So that state's energy isn't that of binding on top. With 4 H, a form with a ligand on a neighbouring atom may lie lower. With 4 H, 3 H lie under the surface, and no way there was calculated. So that state's energy isn't that of binding on top.", "r²SCAN+rVV10": 0.98, "HSE06-D3(BJ)": 0.9, "rev-vdW-DF2": 0.9, "RPBE": 0.91, "ωB97M-V": 0.99}, {"member": "HfF₄(100) with one added HfF₄ unit", "note": "[Hf with 3 H] + SiH₄ → [Hf with 4 H] + SiH₃F. It starts from a rebuilt surface, 0.09 eV below the prepared one in r²SCAN+rVV10, in which the Hf atom has 6 F as neighbours. HSE06-D3(BJ), rev-vdW-DF2 and above all RPBE put the prepared surface below the rebuilt one, which shifts their values wherever only one side is rebuilt. With 3 H, a form with a ligand on a neighbouring atom may lie lower. With 3 H, 1 H lies under the surface, and no way there was calculated. So that state's energy isn't that of binding on top. With 3 H, the Hf atom has moved 2.8 Å from its place in the rebuilt surface. With 4 H, a form with a ligand on a neighbouring atom may lie lower. With 4 H, 1 H lies under the surface, and no way there was calculated. So that state's energy isn't that of binding on top. With 4 H, the Hf atom has moved 2.8 Å from its place in the rebuilt surface.", "r²SCAN+rVV10": 0.78, "HSE06-D3(BJ)": 0.63, "rev-vdW-DF2": 0.66, "RPBE": 0.5, "ωB97M-V": 0.74}, {"member": "InF₃(01-12)", "note": "[In with 2 H] + SiH₄ → [In with 3 H] + SiH₃F. With 2 H, a ligand is mainly bonded to a neighbouring In atom. With 3 H, a ligand is mainly bonded to a neighbouring In atom. By a learned potential, the surface with 3 H on its In atom and 3 F fewer is metastable by about 1.8 eV.", "r²SCAN+rVV10": 0.02, "HSE06-D3(BJ)": -0.1, "rev-vdW-DF2": -0.17, "ωB97M-V": 0.0}, {"member": "LaF₃(0001)", "note": "[La with 2 H] + SiH₄ → [La with 3 H] + SiH₃F. With 2 H, a form with a ligand on a neighbouring atom may lie lower. With 3 H, a form with a ligand on a neighbouring atom may lie lower. With 3 H, 1 H lies under the surface, and no way there was calculated. So that state's energy isn't that of binding on top.", "r²SCAN+rVV10": 1.27, "HSE06-D3(BJ)": 1.11, "rev-vdW-DF2": 1.17, "RPBE": 1.02, "ωB97M-V": 1.24}, {"member": "LiF(100)", "note": "[surface] + SiH₄ → [Li with 1 H] + SiH₃F.", "r²SCAN+rVV10": 1.51, "HSE06-D3(BJ)": 1.44, "rev-vdW-DF2": 1.46, "RPBE": 1.4, "ωB97M-V": 1.42}, {"member": "MgF₂(110)", "note": "[Mg with 1 H] + SiH₄ → [Mg with 2 H] + SiH₃F. By a learned potential, the surface with 2 H on its Mg atom and 2 F fewer is metastable by about 0.3 eV.", "r²SCAN+rVV10": 1.47, "HSE06-D3(BJ)": 1.38, "rev-vdW-DF2": 1.38, "RPBE": 1.25, "ωB97M-V": 1.41}, {"member": "NiF₂(110)", "note": "[Ni with 1 H] + SiH₄ → [Ni with 2 H] + SiH₃F. With 1 H, 1 H lies under the surface, and no way there was calculated. So that state's energy isn't that of binding on top. With 2 H, 1 H lies under the surface, and no way there was calculated. So that state's energy isn't that of binding on top. HSE06-D3(BJ) and rev-vdW-DF2 are less sure here.", "r²SCAN+rVV10": 0.2, "HSE06-D3(BJ)": 0.11, "rev-vdW-DF2": -0.29, "RPBE": -0.48, "ωB97M-V": 0.23}, {"member": "SnF₄(001)", "note": "[Sn with 3 H] + SiH₄ → [Sn with 4 H] + SiH₃F. With 3 H, 1 H lies under the surface, and no way there was calculated. So that state's energy isn't that of binding on top. With 4 H, 1 H lies under the surface, and no way there was calculated. So that state's energy isn't that of binding on top. By a learned potential, the surface with 4 H on its Sn atom and 4 F fewer is metastable by about 2.7 eV.", "r²SCAN+rVV10": 0.12, "HSE06-D3(BJ)": 0.04, "rev-vdW-DF2": -0.13, "RPBE": -0.26, "ωB97M-V": 0.14}, {"member": "SrF₂(111)", "note": "[Sr with 1 H] + SiH₄ → [Sr with 2 H] + SiH₃F.", "r²SCAN+rVV10": 1.37, "HSE06-D3(BJ)": 1.32, "rev-vdW-DF2": 1.35, "RPBE": 1.34, "ωB97M-V": 1.3}, {"member": "YF₃(010)", "note": "[Y with 2 H] + SiH₄ → [Y with 3 H] + SiH₃F. With 2 H, a form with a ligand on a neighbouring atom may lie lower. With 2 H, 2 H lie under the surface, and no way there was calculated. So that state's energy isn't that of binding on top. With 3 H, a form with a ligand on a neighbouring atom may lie lower. With 3 H, 2 H lie under the surface, and no way there was calculated. So that state's energy isn't that of binding on top.", "r²SCAN+rVV10": 1.31, "rev-vdW-DF2": 1.26, "RPBE": 1.18, "ωB97M-V": 1.26}, {"member": "ZnF₂(110)", "note": "[Zn with 1 H] + SiH₄ → [Zn with 2 H] + SiH₃F. With 1 H, 1 H lies under the surface, and no way there was calculated. So that state's energy isn't that of binding on top. With 2 H, 1 H lies under the surface, and no way there was calculated. So that state's energy isn't that of binding on top. By a learned potential, the surface with 2 H on its Zn atom and 2 F fewer is metastable by about 2.4 eV.", "r²SCAN+rVV10": 0.36, "rev-vdW-DF2": 0.14, "RPBE": -0.04, "ωB97M-V": 0.31}, {"member": "amorphous AlF₃", "note": "[Al with 2 H] + SiH₄ → [Al with 3 H] + SiH₃F. Its own record lists a doubt.", "r²SCAN+rVV10": 1.2, "HSE06-D3(BJ)": 1.09, "rev-vdW-DF2": 1.04, "RPBE": 0.9, "ωB97M-V": 1.16}, {"member": "amorphous AlOF", "note": "No reliable value was found."}, {"member": "amorphous Al₂O₃ with 7.2 F per nm²", "note": "[Al with 2 H] + SiH₄ → [Al with 3 H] + SiH₃F. With 2 H, the Al atom has moved 2.7 Å from its site. With 3 H, the Al atom has moved 2.8 Å from its site. By a learned potential, the surface with 3 H on its Al atom and 3 F fewer is metastable by about 0.4 eV. The whole face can rebuild to a lower form. Its own record lists a doubt.", "r²SCAN+rVV10": 1.11, "HSE06-D3(BJ)": 1.02, "rev-vdW-DF2": 0.99, "RPBE": 0.89, "ωB97M-V": 1.09}, {"member": "amorphous HfF₄", "note": "[Hf with 3 H] + SiH₄ → [Hf with 4 H] + SiH₃F. With 3 H, a form with a ligand on a neighbouring atom may lie lower. With 3 H, 2 H lie under the surface, and no way there was calculated. So that state's energy isn't that of binding on top. With 3 H, 1 of the surface's own F has gone to a new site, and that state's energy includes this, on which the methods can differ much. With 4 H, a form with a ligand on a neighbouring atom may lie lower. With 4 H, 2 H lie under the surface, and no way there was calculated. So that state's energy isn't that of binding on top. With 4 H, 1 of the surface's own F has gone to a new site, and that state's energy includes this, on which the methods can differ much. Its own record lists a doubt.", "r²SCAN+rVV10": 0.75, "HSE06-D3(BJ)": 0.59, "rev-vdW-DF2": 0.62, "RPBE": 0.45, "ωB97M-V": 0.73}, {"member": "amorphous HfOF₂", "note": "[Hf with 3 H] + SiH₄ → [Hf with 4 H] + SiH₃F. It starts from a rebuilt surface, 0.24 eV below the prepared one in r²SCAN+rVV10, in which the Hf atom has moved 2.1 Å and has 6 F and 1 O as neighbours. With 3 H, a form with a ligand on a neighbouring atom may lie lower. With 4 H, a form with a ligand on a neighbouring atom may lie lower. Its own record lists a doubt.", "r²SCAN+rVV10": 0.88, "HSE06-D3(BJ)": 0.76, "rev-vdW-DF2": 0.81, "RPBE": 0.72, "ωB97M-V": 0.84}, {"member": "amorphous HfO₂ with 6.7 F per nm²", "note": "[Hf with 3 H] + SiH₄ → [Hf with 4 H] + SiH₃F. It starts from a rebuilt surface, 0.21 eV below the prepared one in r²SCAN+rVV10, in which the Hf atom has 5 F and 1 O as neighbours. An O and an F beside that atom have traded sites. With 3 H, a form with a ligand on a neighbouring atom may lie lower. With 4 H, a form with a ligand on a neighbouring atom may lie lower. With 4 H, 1 H lies under the surface, and no way there was calculated. So that state's energy isn't that of binding on top. The whole face can rebuild to a lower form. Its own record lists a doubt.", "r²SCAN+rVV10": 1.01, "HSE06-D3(BJ)": 0.89, "rev-vdW-DF2": 0.94, "RPBE": 0.91, "ωB97M-V": 0.96}, {"member": "amorphous ZrF₄", "note": "[Zr with 3 H] + SiH₄ → [Zr with 4 H] + SiH₃F. With 3 H, a form with a ligand on a neighbouring atom may lie lower. With 3 H, 1 H lies under the surface, and no way there was calculated. So that state's energy isn't that of binding on top. With 4 H, a form with a ligand on a neighbouring atom may lie lower. With 4 H, 2 H lie under the surface, and no way there was calculated. So that state's energy isn't that of binding on top. Its own record lists a doubt.", "r²SCAN+rVV10": 0.96, "HSE06-D3(BJ)": 0.93, "rev-vdW-DF2": 0.92, "RPBE": 1.03, "ωB97M-V": 0.95}, {"member": "fluorinated anatase TiO₂(101), with 10.3 F per nm²", "note": "One of its states wasn't found as a sound minimum, though it may have one."}, {"member": "fluorinated bixbyite Y₂O₃(111), with 3.1 F per nm²", "note": "[Y with 2 H] + SiH₄ → [Y with 3 H] + SiH₃F. With 2 H, a form with a ligand on a neighbouring atom may lie lower. With 3 H, a form with a ligand on a neighbouring atom may lie lower.", "r²SCAN+rVV10": 1.32, "HSE06-D3(BJ)": 1.24, "rev-vdW-DF2": 1.27, "RPBE": 1.2, "ωB97M-V": 1.28}, {"member": "fluorinated monoclinic HfO₂(-111), with 18.3 F per nm²", "note": "[Hf with 3 H] + SiH₄ → [Hf with 4 H] + SiH₃F. It starts from a rebuilt surface, 1.19 eV below the prepared one in r²SCAN+rVV10, in which the Hf atom has already come out onto the surface, 6.3 Å from its site, and has 6 F as neighbours. An O and an F have also traded sites 8 Å from that atom, which gives 0.2 eV of that gain. With 3 H, a form with a ligand on a neighbouring atom may lie lower. With 3 H, 1 H lies under the surface, and no way there was calculated. So that state's energy isn't that of binding on top. With 3 H, 2 of the surface's own O have changed site. That state's energy includes this, on which the methods can differ much. With 3 H, the Hf atom has sunk back towards the slab, which undoes part of the rebuilding. With 4 H, a form with a ligand on a neighbouring atom may lie lower. With 4 H, 1 of the surface's own O has changed site. That state's energy includes this, on which the methods can differ much. With 4 H, the Hf atom has sunk back towards the slab, which undoes part of the rebuilding. The whole face can rebuild to a lower form. Its own record lists a doubt.", "r²SCAN+rVV10": 0.98, "HSE06-D3(BJ)": 0.69, "rev-vdW-DF2": 0.8, "ωB97M-V": 0.86}, {"member": "fluorinated monoclinic ZrO₂(-111), with 18.0 F per nm²", "note": "[Zr with 3 H] + SiH₄ → [Zr with 4 H] + SiH₃F. It starts from a rebuilt surface, 0.85 eV below the prepared one in r²SCAN+rVV10, in which the Zr atom has already come out onto the surface, 6.4 Å from its site, and has 6 F as neighbours. An O and an F have also traded sites 8 Å from that atom, which gives 0.2 eV of that gain. With 3 H, a form with a ligand on a neighbouring atom may lie lower. With 3 H, 1 H lies under the surface, and no way there was calculated. So that state's energy isn't that of binding on top. With 3 H, 2 of the surface's own O have changed site. That state's energy includes this, on which the methods can differ much. With 3 H, the Zr atom has sunk back towards the slab, which undoes part of the rebuilding. With 4 H, a form with a ligand on a neighbouring atom may lie lower. With 4 H, 1 H lies under the surface, and no way there was calculated. So that state's energy isn't that of binding on top. With 4 H, 2 of the surface's own O have changed site. That state's energy includes this, on which the methods can differ much. With 4 H, the Zr atom has sunk back towards the slab, which undoes part of the rebuilding. The whole face can rebuild to a lower form. Its own record lists a doubt.", "r²SCAN+rVV10": 0.98, "HSE06-D3(BJ)": 0.91, "rev-vdW-DF2": 0.99, "RPBE": 1.03, "ωB97M-V": 0.88}, {"member": "fluorinated rutile SnO₂(110), with 9.3 F per nm²", "note": "[Sn with 3 H] + SiH₄ → [Sn with 4 H] + SiH₃F. With 3 H, 2 of the surface's own O have changed site. That state's energy includes this, on which the methods can differ much. With 3 H, the Sn atom has moved 5.9 Å from its site, and is already partly removed. With 4 H, the Sn atom has moved 7.2 Å from its site, and is already partly removed. By a learned potential, the surface with 3 H on its Sn atom and 3 F fewer is metastable by about 4.8 eV. Its own record lists a doubt.", "r²SCAN+rVV10": 0.29, "HSE06-D3(BJ)": 0.27, "rev-vdW-DF2": 0.08, "RPBE": -0.08, "ωB97M-V": 0.34}, {"member": "fluorinated wurtzite ZnO(10-10), with 11.9 F per nm²", "note": "[Zn with 1 H] + SiH₄ → [Zn with 2 H] + SiH₃F. With 1 H, 1 of the surface's own O has changed site. That state's energy includes this, on which the methods can differ much. With 1 H, the Zn atom has moved 4.3 Å from its site, and is already partly removed. With 2 H, 1 of the surface's own O has changed site. That state's energy includes this, on which the methods can differ much. With 2 H, the Zn atom has moved 4.4 Å from its site, and is already partly removed. By a learned potential, the surface with 1 H on its Zn atom and 1 F fewer is metastable by about 0.7 eV. The whole face can rebuild to a lower form.", "r²SCAN+rVV10": -0.21, "rev-vdW-DF2": -0.28, "RPBE": -0.32, "ωB97M-V": -0.24}, {"member": "fluorinated α-Al₂O₃(0001), with 10.2 F per nm²", "note": "One of its states wasn't found as a sound minimum, though it may have one."}, {"member": "fluorinated α-Al₂O₃(0001), with 15.3 F per nm²", "note": "[Al with 2 H] + SiH₄ → [Al with 3 H] + SiH₃F. Its own record lists a doubt.", "r²SCAN+rVV10": 1.05, "HSE06-D3(BJ)": 0.93, "rev-vdW-DF2": 0.91, "RPBE": 0.74, "ωB97M-V": 1.01}, {"member": "fluorinated β-Ga₂O₃(010), with 11.6 F per nm²", "note": "One of its states wasn't found as a sound minimum, though it may have one."}, {"member": "α-AlF₃(01-12) at its fivefold site", "note": "[Al with 2 H] + SiH₄ → [Al with 3 H] + SiH₃F. With 2 H, a form with a ligand on a neighbouring atom may lie lower. With 2 H, 1 H lies under the surface, and no way there was calculated. So that state's energy isn't that of binding on top. With 3 H, a form with a ligand on a neighbouring atom may lie lower. With 3 H, 1 H lies under the surface, and no way there was calculated. So that state's energy isn't that of binding on top.", "r²SCAN+rVV10": 1.23, "HSE06-D3(BJ)": 1.1, "rev-vdW-DF2": 1.07, "RPBE": 0.89, "ωB97M-V": 1.2}, {"member": "α-AlF₃(01-12) at its sixfold site", "note": "[Al with 2 H] + SiH₄ → [Al with 3 H] + SiH₃F. With 2 H, a form with a ligand on a neighbouring atom may lie lower. With 3 H, a form with a ligand on a neighbouring atom may lie lower.", "r²SCAN+rVV10": 1.17, "HSE06-D3(BJ)": 1.05, "rev-vdW-DF2": 1.01, "RPBE": 0.85, "ωB97M-V": 1.13}, {"member": "α-AlF₃(01-12) with one added AlF₃ unit", "note": "[Al with 2 H] + SiH₄ → [Al with 3 H] + SiH₃F. With 3 H, a form with a ligand on a neighbouring atom may lie lower. By a learned potential, the surface with 2 H on its Al atom and 2 F fewer is metastable by about 0.2 eV.", "HSE06-D3(BJ)": 1.11, "rev-vdW-DF2": 1.1, "RPBE": 0.98, "ωB97M-V": 1.2}, {"member": "α-AlF₃(11-20)", "note": "[Al with 2 H] + SiH₄ → [Al with 3 H] + SiH₃F. With 3 H, 1 H lies under the surface, and no way there was calculated. So that state's energy isn't that of binding on top. By a learned potential, the surface with 3 H on its Al atom and 3 F fewer is metastable by about 0.6 eV.", "r²SCAN+rVV10": 1.19, "HSE06-D3(BJ)": 1.06, "rev-vdW-DF2": 1.03, "RPBE": 0.88, "ωB97M-V": 1.15}, {"member": "β-PbF₂(111)", "note": "[Pb with 1 H] + SiH₄ → [Pb with 2 H] + SiH₃F. With 1 H, 1 H lies under the surface, and no way there was calculated. So that state's energy isn't that of binding on top. With 1 H, 1 of the surface's own F has gone to a new site, and that state's energy includes this, on which the methods can differ much. With 2 H, 1 H lies under the surface, and no way there was calculated. So that state's energy isn't that of binding on top. With 2 H, 2 of the surface's own F have gone to new sites, and that state's energy includes this, on which the methods can differ much. By a learned potential, the surface with 2 H on its Pb atom and 2 F fewer is metastable by about 1.4 eV. With a first anionic ligand this site rebuilds locally, which in three cases gained only 0.1 to 0.2 eV in r²SCAN+rVV10. The other methods probably differ mostly over that, and not over the exchange. The vacancy rebuilds likewise. The whole face can rebuild to a lower form. Its own record lists a doubt.", "r²SCAN+rVV10": 0.56, "HSE06-D3(BJ)": 0.41, "rev-vdW-DF2": 0.53, "RPBE": 0.43, "ωB97M-V": 0.55}, {"member": "β-ZrF₄(-111)", "note": "[Zr with 3 H] + SiH₄ → [Zr with 4 H] + SiH₃F. With 3 H, a form with a ligand on a neighbouring atom may lie lower. With 3 H, 2 H lie under the surface, and no way there was calculated. So that state's energy isn't that of binding on top. With 3 H, the Zr atom has moved 3.1 Å from its site. With 4 H, a form with a ligand on a neighbouring atom may lie lower. With 4 H, 2 H lie under the surface, and no way there was calculated. So that state's energy isn't that of binding on top. With 4 H, the Zr atom has moved 3.1 Å from its site.", "r²SCAN+rVV10": 0.75, "HSE06-D3(BJ)": 0.61, "rev-vdW-DF2": 0.67, "RPBE": 0.53, "ωB97M-V": 0.71}, {"member": "β-ZrF₄(100)", "note": "[Zr with 3 H] + SiH₄ → [Zr with 4 H] + SiH₃F. With 3 H, a form with a ligand on a neighbouring atom may lie lower. With 3 H, 1 H lies under the surface, and no way there was calculated. So that state's energy isn't that of binding on top. With 4 H, a form with a ligand on a neighbouring atom may lie lower. With 4 H, 2 H lie under the surface, and no way there was calculated. So that state's energy isn't that of binding on top.", "r²SCAN+rVV10": 0.93, "HSE06-D3(BJ)": 0.8, "rev-vdW-DF2": 0.87, "RPBE": 0.84, "ωB97M-V": 0.84}, {"member": "β-ZrF₄(100) with one added ZrF₄ unit", "note": "[Zr with 3 H] + SiH₄ → [Zr with 4 H] + SiH₃F. It starts from a rebuilt surface, 0.06 eV below the prepared one in r²SCAN+rVV10, in which the Zr atom has 6 F as neighbours. HSE06-D3(BJ), rev-vdW-DF2 and above all RPBE put the prepared surface below the rebuilt one, which shifts their values wherever only one side is rebuilt. With 3 H, a form with a ligand on a neighbouring atom may lie lower. With 3 H, 1 H lies under the surface, and no way there was calculated. So that state's energy isn't that of binding on top. With 3 H, the Zr atom has moved 2.8 Å from its place in the rebuilt surface. With 4 H, a form with a ligand on a neighbouring atom may lie lower. With 4 H, 1 H lies under the surface, and no way there was calculated. So that state's energy isn't that of binding on top. With 4 H, the Zr atom has moved 2.8 Å from its place in the rebuilt surface.", "r²SCAN+rVV10": 0.77, "HSE06-D3(BJ)": 0.63, "rev-vdW-DF2": 0.67, "RPBE": 0.52, "ωB97M-V": 0.74}]}, {"quantity": "the energy of the whole removal from this site by that reagent, in eV", "methods_and_checks": ["A model of a step in thermal atomic layer etching. Materials and reagents are varied systematically, so this pair needn't be a known or workable etch. Each value is the energy of its equation's right side less the left, so a large positive one is a very unfavourable step. What isn't in square brackets is a gas. Each gas is the one written molecule, though some would condense or form dimers, as those of Al and Ga do strongly. Plane-wave PAW DFT, with no zero-point terms. Learned potentials proposed the structures, r²SCAN+rVV10 converged them, and any other method is a single point on those. RPBE has no dispersion term, so can put a state that dispersion binds, as it does a large adsorbed molecule, far too high. This sort missed our check against the temperatures at which chlorosilanes and TiCl₄ begin to etch fluoride powders, which tests only an order. Over 17 cases, the energy of an atom's whole removal from one flat face in r²SCAN+rVV10 put 28 of 38 like pairs (74%) in the measured order, where the mark was 75% and chance gives 50%. Those cases rest on seven slabs, and no other ligand or sort of surface was tested. With two or more ligands on the atom, one search alone can miss a far lower form. "], "members": [{"member": "BaF₂(111)", "note": "[surface] + 2 SiH₄ → [vacancy] + BaH₂ + 2 SiH₃F.", "r²SCAN+rVV10": 8.54, "HSE06-D3(BJ)": 8.4, "rev-vdW-DF2": 8.13, "RPBE": 7.01, "ωB97M-V": 8.64}, {"member": "CaF₂(111)", "note": "[surface] + 2 SiH₄ → [vacancy] + CaH₂ + 2 SiH₃F.", "r²SCAN+rVV10": 8.92, "HSE06-D3(BJ)": 8.77, "rev-vdW-DF2": 8.35, "RPBE": 7.26, "ωB97M-V": 8.78}, {"member": "CdF₂(111)", "note": "[surface] + 2 SiH₄ → [vacancy] + CdH₂ + 2 SiH₃F.", "HSE06-D3(BJ)": 2.36, "rev-vdW-DF2": 2.01, "RPBE": 0.85, "ωB97M-V": 2.79}, {"member": "GaF₃(01-12) at its fivefold site", "note": "[surface] + 3 SiH₄ → [vacancy] + GaH₃ + 3 SiH₃F. In r²SCAN+rVV10 the vacancy can heal by 1.1 eV.", "r²SCAN+rVV10": 3.24, "HSE06-D3(BJ)": 2.75, "rev-vdW-DF2": 2.28, "RPBE": 1.01, "ωB97M-V": 2.89}, {"member": "HfF₄(-111)", "note": "[surface] + 4 SiH₄ → [vacancy] + HfH₄ + 4 SiH₃F. This slab ends otherwise than ZrF₄'s of the same face, with two terminal F on the site for one, so their difference isn't the element's.", "r²SCAN+rVV10": 7.96, "HSE06-D3(BJ)": 7.61, "rev-vdW-DF2": 7.36, "RPBE": 6.2, "ωB97M-V": 7.55}, {"member": "HfF₄(100)", "note": "[surface] + 4 SiH₄ → [vacancy] + HfH₄ + 4 SiH₃F.", "r²SCAN+rVV10": 8.65, "HSE06-D3(BJ)": 8.04, "rev-vdW-DF2": 7.7, "RPBE": 5.85, "ωB97M-V": 8.28}, {"member": "HfF₄(100) with one added HfF₄ unit", "note": "[surface] + 4 SiH₄ → [vacancy] + HfH₄ + 4 SiH₃F. It starts from a rebuilt surface, 0.09 eV below the prepared one in r²SCAN+rVV10, in which the Hf atom has 6 F as neighbours. HSE06-D3(BJ), rev-vdW-DF2 and above all RPBE put the prepared surface below the rebuilt one, which shifts their values wherever only one side is rebuilt.", "r²SCAN+rVV10": 7.21, "HSE06-D3(BJ)": 6.42, "rev-vdW-DF2": 6.28, "ωB97M-V": 6.87}, {"member": "InF₃(01-12)", "note": "[surface] + 3 SiH₄ → [vacancy] + InH₃ + 3 SiH₃F.", "r²SCAN+rVV10": 2.71, "HSE06-D3(BJ)": 2.21, "rev-vdW-DF2": 1.8, "RPBE": 0.73, "ωB97M-V": 2.34}, {"member": "LaF₃(0001)", "note": "[surface] + 3 SiH₄ → [vacancy] + LaH₃ + 3 SiH₃F.", "r²SCAN+rVV10": 10.51, "HSE06-D3(BJ)": 10.0, "rev-vdW-DF2": 9.68, "RPBE": 7.49, "ωB97M-V": 10.55}, {"member": "LiF(100)", "note": "[surface] + SiH₄ → [vacancy] + LiH + SiH₃F.", "r²SCAN+rVV10": 5.14, "HSE06-D3(BJ)": 5.24, "rev-vdW-DF2": 4.82, "RPBE": 4.35, "ωB97M-V": 4.99}, {"member": "MgF₂(110)", "note": "[surface] + 2 SiH₄ → [vacancy] + MgH₂ + 2 SiH₃F. In r²SCAN+rVV10 the vacancy can heal by 1.0 eV.", "r²SCAN+rVV10": 7.38, "HSE06-D3(BJ)": 7.11, "rev-vdW-DF2": 6.59, "RPBE": 5.67, "ωB97M-V": 7.01}, {"member": "NiF₂(110)", "note": "[surface] + 2 SiH₄ → [vacancy] + NiH₂ + 2 SiH₃F. In r²SCAN+rVV10 another spin of NiH₂ lies within 0.3 eV, which the other methods didn't calculate and may prefer. In r²SCAN+rVV10 the vacancy can heal by 0.9 eV. HSE06-D3(BJ) and rev-vdW-DF2 are less sure here.", "r²SCAN+rVV10": 5.14, "HSE06-D3(BJ)": 4.72, "rev-vdW-DF2": 3.68, "RPBE": 2.42, "ωB97M-V": 5.02}, {"member": "SnF₄(001)", "note": "[surface] + 4 SiH₄ → [vacancy] + SnH₄ + 4 SiH₃F.", "r²SCAN+rVV10": 1.49, "HSE06-D3(BJ)": 0.85, "rev-vdW-DF2": 0.27, "RPBE": -1.23, "ωB97M-V": 0.97}, {"member": "SrF₂(111)", "note": "[surface] + 2 SiH₄ → [vacancy] + SrH₂ + 2 SiH₃F.", "r²SCAN+rVV10": 9.14, "HSE06-D3(BJ)": 8.97, "rev-vdW-DF2": 8.61, "RPBE": 7.53, "ωB97M-V": 9.05}, {"member": "YF₃(010)", "note": "[surface] + 3 SiH₄ → [vacancy] + YH₃ + 3 SiH₃F.", "r²SCAN+rVV10": 10.56, "HSE06-D3(BJ)": 9.93, "rev-vdW-DF2": 9.7, "RPBE": 7.7, "ωB97M-V": 10.46}, {"member": "ZnF₂(110)", "note": "[surface] + 2 SiH₄ → [vacancy] + ZnH₂ + 2 SiH₃F. In r²SCAN+rVV10 the vacancy can heal by 0.7 eV.", "r²SCAN+rVV10": 2.76, "HSE06-D3(BJ)": 2.38, "rev-vdW-DF2": 1.88, "RPBE": 0.75, "ωB97M-V": 2.5}, {"member": "amorphous AlF₃", "note": "[surface] + 3 SiH₄ → [vacancy] + AlH₃ + 3 SiH₃F. Its own record lists a doubt.", "r²SCAN+rVV10": 6.26, "HSE06-D3(BJ)": 5.75, "rev-vdW-DF2": 5.49, "RPBE": 4.31, "ωB97M-V": 5.94}, {"member": "amorphous AlOF", "note": "[surface] + 3 SiH₄ → [vacancy] + AlH₃ + 3 SiH₃F. It starts from a rebuilt surface, 0.21 eV below the prepared one in r²SCAN+rVV10, in which the Al atom has 4 F and 2 O as neighbours. An O and an F have also traded sites about 5 Å from that atom, which gives 0.05 eV of that gain. Around the vacancy, 1 of the surface's own O has changed site. That state's energy includes this, on which the methods can differ much. In r²SCAN+rVV10 the vacancy can heal by 0.8 eV. Its own record lists a doubt.", "r²SCAN+rVV10": 7.44, "HSE06-D3(BJ)": 7.06, "rev-vdW-DF2": 6.4, "RPBE": 4.67, "ωB97M-V": 7.15}, {"member": "amorphous Al₂O₃ with 7.2 F per nm²", "note": "[surface] + 3 SiH₄ → [vacancy] + AlH₃ + 3 SiH₃F. The whole face can rebuild to a lower form. Its own record lists a doubt.", "r²SCAN+rVV10": 5.2, "HSE06-D3(BJ)": 5.03, "rev-vdW-DF2": 4.57, "RPBE": 3.63, "ωB97M-V": 4.9}, {"member": "amorphous HfF₄", "note": "[surface] + 4 SiH₄ → [vacancy] + HfH₄ + 4 SiH₃F. Its own record lists a doubt.", "r²SCAN+rVV10": 7.99, "HSE06-D3(BJ)": 7.54, "rev-vdW-DF2": 7.24, "RPBE": 5.75, "ωB97M-V": 7.65}, {"member": "amorphous HfOF₂", "note": "[surface] + 4 SiH₄ → [vacancy] + HfH₄ + 4 SiH₃F. It starts from a rebuilt surface, 0.24 eV below the prepared one in r²SCAN+rVV10, in which the Hf atom has moved 2.1 Å and has 6 F and 1 O as neighbours. Its own record lists a doubt.", "r²SCAN+rVV10": 8.19, "HSE06-D3(BJ)": 7.46, "rev-vdW-DF2": 7.26, "ωB97M-V": 7.89}, {"member": "amorphous HfO₂ with 6.7 F per nm²", "note": "[surface] + 4 SiH₄ → [vacancy] + HfH₄ + 4 SiH₃F. It starts from a rebuilt surface, 0.21 eV below the prepared one in r²SCAN+rVV10, in which the Hf atom has 5 F and 1 O as neighbours. An O and an F beside that atom have traded sites. Around the vacancy, 1 of the surface's own O has changed site. That state's energy includes this, on which the methods can differ much. The whole face can rebuild to a lower form. Its own record lists a doubt.", "r²SCAN+rVV10": 9.53, "HSE06-D3(BJ)": 9.08, "rev-vdW-DF2": 8.64, "RPBE": 7.01, "ωB97M-V": 9.26}, {"member": "amorphous ZrF₄", "note": "[surface] + 4 SiH₄ → [vacancy] + ZrH₄ + 4 SiH₃F. Its own record lists a doubt.", "r²SCAN+rVV10": 8.03, "HSE06-D3(BJ)": 7.68, "rev-vdW-DF2": 7.55, "RPBE": 6.56, "ωB97M-V": 7.74}, {"member": "fluorinated anatase TiO₂(101), with 10.3 F per nm²", "note": "[surface] + 4 SiH₄ → [vacancy] + TiH₄ + 4 SiH₃F. Around the vacancy, 1 of the surface's own O has changed site. That state's energy includes this, on which the methods can differ much.", "r²SCAN+rVV10": 8.23, "HSE06-D3(BJ)": 7.99, "rev-vdW-DF2": 7.55, "RPBE": 5.97, "ωB97M-V": 7.56}, {"member": "fluorinated bixbyite Y₂O₃(111), with 3.1 F per nm²", "note": "[surface] + 3 SiH₄ → [vacancy] + YH₃ + 3 SiH₃F.", "r²SCAN+rVV10": 12.56, "HSE06-D3(BJ)": 12.27, "rev-vdW-DF2": 11.77, "RPBE": 10.03, "ωB97M-V": 12.65}, {"member": "fluorinated monoclinic HfO₂(-111), with 18.3 F per nm²", "note": "[surface] + 4 SiH₄ → [vacancy] + HfH₄ + 4 SiH₃F. It starts from a rebuilt surface, 1.19 eV below the prepared one in r²SCAN+rVV10, in which the Hf atom has already come out onto the surface, 6.3 Å from its site, and has 6 F as neighbours. An O and an F have also traded sites 8 Å from that atom, which gives 0.2 eV of that gain. The whole face can rebuild to a lower form. Its own record lists a doubt.", "r²SCAN+rVV10": 7.78, "HSE06-D3(BJ)": 7.4, "rev-vdW-DF2": 7.2, "RPBE": 6.07, "ωB97M-V": 7.46}, {"member": "fluorinated monoclinic ZrO₂(-111), with 18.0 F per nm²", "note": "[surface] + 4 SiH₄ → [vacancy] + ZrH₄ + 4 SiH₃F. It starts from a rebuilt surface, 0.85 eV below the prepared one in r²SCAN+rVV10, in which the Zr atom has already come out onto the surface, 6.4 Å from its site, and has 6 F as neighbours. An O and an F have also traded sites 8 Å from that atom, which gives 0.2 eV of that gain. The whole face can rebuild to a lower form. Its own record lists a doubt.", "r²SCAN+rVV10": 7.72, "HSE06-D3(BJ)": 7.41, "rev-vdW-DF2": 7.25, "RPBE": 6.12, "ωB97M-V": 7.47}, {"member": "fluorinated rutile SnO₂(110), with 9.3 F per nm²", "note": "[surface] + 4 SiH₄ → [vacancy] + SnH₄ + 4 SiH₃F. Its own record lists a doubt.", "r²SCAN+rVV10": 2.88, "HSE06-D3(BJ)": 2.54, "rev-vdW-DF2": 1.68, "RPBE": -0.03, "ωB97M-V": 2.66}, {"member": "fluorinated wurtzite ZnO(10-10), with 11.9 F per nm²", "note": "[surface] + 2 SiH₄ → [vacancy] + ZnH₂ + 2 SiH₃F. Around the vacancy, 1 of the surface's own O has changed site. That state's energy includes this, on which the methods can differ much. The whole face can rebuild to a lower form.", "r²SCAN+rVV10": 1.5, "HSE06-D3(BJ)": 1.38, "rev-vdW-DF2": 1.0, "RPBE": 0.33, "ωB97M-V": 1.33}, {"member": "fluorinated α-Al₂O₃(0001), with 10.2 F per nm²", "note": "[surface] + 3 SiH₄ → [vacancy] + AlH₃ + 3 SiH₃F. It starts from a rebuilt surface, 0.97 eV below the prepared one in r²SCAN+rVV10, in which the Al atom has moved 5.5 Å and has 3 F and 3 O as neighbours. Its own record lists a doubt.", "r²SCAN+rVV10": 6.33, "HSE06-D3(BJ)": 6.11, "rev-vdW-DF2": 5.69, "RPBE": 4.74, "ωB97M-V": 6.04}, {"member": "fluorinated α-Al₂O₃(0001), with 15.3 F per nm²", "note": "[surface] + 3 SiH₄ → [vacancy] + AlH₃ + 3 SiH₃F. Its own record lists a doubt.", "r²SCAN+rVV10": 6.73, "HSE06-D3(BJ)": 6.42, "rev-vdW-DF2": 5.81, "RPBE": 4.33, "ωB97M-V": 6.41}, {"member": "fluorinated β-Ga₂O₃(010), with 11.6 F per nm²", "note": "[surface] + 3 SiH₄ → [vacancy] + GaH₃ + 3 SiH₃F. In r²SCAN+rVV10 the vacancy can heal by 1.2 eV. The whole face can rebuild to a lower form.", "r²SCAN+rVV10": 3.45, "HSE06-D3(BJ)": 2.87, "rev-vdW-DF2": 2.53, "RPBE": 0.94, "ωB97M-V": 3.24}, {"member": "α-AlF₃(01-12) at its fivefold site", "note": "[surface] + 3 SiH₄ → [vacancy] + AlH₃ + 3 SiH₃F. In r²SCAN+rVV10 the vacancy can heal by 0.7 eV.", "r²SCAN+rVV10": 7.57, "HSE06-D3(BJ)": 7.05, "rev-vdW-DF2": 6.56, "RPBE": 5.12, "ωB97M-V": 7.2}, {"member": "α-AlF₃(01-12) at its sixfold site", "note": "[surface] + 3 SiH₄ → [vacancy] + AlH₃ + 3 SiH₃F. In r²SCAN+rVV10 the vacancy can heal by 0.8 eV.", "r²SCAN+rVV10": 7.63, "HSE06-D3(BJ)": 7.12, "rev-vdW-DF2": 6.62, "RPBE": 5.2, "ωB97M-V": 7.26}, {"member": "α-AlF₃(01-12) with one added AlF₃ unit", "note": "[surface] + 3 SiH₄ → [vacancy] + AlH₃ + 3 SiH₃F.", "r²SCAN+rVV10": 5.39, "HSE06-D3(BJ)": 5.01, "rev-vdW-DF2": 4.66, "RPBE": 3.7, "ωB97M-V": 5.06}, {"member": "α-AlF₃(11-20)", "note": "[surface] + 3 SiH₄ → [vacancy] + AlH₃ + 3 SiH₃F. In r²SCAN+rVV10 the vacancy can heal by 0.9 eV.", "r²SCAN+rVV10": 6.15, "HSE06-D3(BJ)": 5.73, "rev-vdW-DF2": 5.33, "RPBE": 4.11, "ωB97M-V": 5.8}, {"member": "β-PbF₂(111)", "note": "[surface] + 2 SiH₄ → [vacancy] + PbH₂ + 2 SiH₃F. With a first anionic ligand this site rebuilds locally, which in three cases gained only 0.1 to 0.2 eV in r²SCAN+rVV10. The other methods probably differ mostly over that, and not over the exchange. The vacancy rebuilds likewise. The whole face can rebuild to a lower form. Its own record lists a doubt.", "r²SCAN+rVV10": 2.71, "HSE06-D3(BJ)": 2.98, "rev-vdW-DF2": 3.33, "RPBE": 3.08, "ωB97M-V": 2.59}, {"member": "β-ZrF₄(-111)", "note": "[surface] + 4 SiH₄ → [vacancy] + ZrH₄ + 4 SiH₃F.", "r²SCAN+rVV10": 7.81, "HSE06-D3(BJ)": 7.36, "rev-vdW-DF2": 7.18, "RPBE": 5.75, "ωB97M-V": 7.51}, {"member": "β-ZrF₄(100)", "note": "[surface] + 4 SiH₄ → [vacancy] + ZrH₄ + 4 SiH₃F.", "r²SCAN+rVV10": 8.51, "HSE06-D3(BJ)": 8.04, "rev-vdW-DF2": 7.72, "RPBE": 5.88, "ωB97M-V": 8.26}, {"member": "β-ZrF₄(100) with one added ZrF₄ unit", "note": "[surface] + 4 SiH₄ → [vacancy] + ZrH₄ + 4 SiH₃F. It starts from a rebuilt surface, 0.06 eV below the prepared one in r²SCAN+rVV10, in which the Zr atom has 6 F as neighbours. HSE06-D3(BJ), rev-vdW-DF2 and above all RPBE put the prepared surface below the rebuilt one, which shifts their values wherever only one side is rebuilt.", "r²SCAN+rVV10": 7.16, "HSE06-D3(BJ)": 6.48, "rev-vdW-DF2": 6.37, "ωB97M-V": 6.88}]}]}